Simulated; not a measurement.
{"material": "Te in W at 650 K", "family": "solutes at the grain boundaries of liners, plugs and other chip metals", "design": {"metal": "W", "solute": "Te", "kelvin": 650}, "subject": "A solute's segregation to high-angle grain boundaries of a metal", "method": "The DFT code: r²SCAN with PAW at 420 eV and Gaussian smearing of 0.2 eV, extrapolated to none, with spin where the host is Co, and a starting spin on solutes that may keep one. One solute lies in a crystal of 96 to 128 atoms, or at one of three high-angle boundaries in a periodic bicrystal of 80 to 112. The learned potential PET-OMat (or PET-MAD, for Ti, and for O and F in Co, Mo and W) picks up to four sites at each, and DFT relaxes them. The boundaries' widths, the harmonic vibrations and the thermal expansion come from such a potential. White and Coghlan's isotherm combines the sites. Each energy is corrected, from DFT's stress, for the strain that the cell would release if the grain could swell or the boundary widen. The boundary's stiffness is the potential's.", "check_against_measurements": {"summary": "No usable free energy of one solute was found measured in any of these metals, so the checks are on others. On fourteen pairs in Cu, Ni, Al, Pt and Nb, the change between two solutes was 0.28 eV off, against 0.46 for predicting no change, and on ten in Fe it was 0.55 against 0.35, mostly since P and S were 1.1 and 0.7 eV too strong, with nearly every large change in the right direction. The measured values were about 0.6 of ours, so the error grows with the strength. Four pairs in hcp metals were checked, which is too few for a verdict. Ca and Y in Mg (−0.37 and −0.25 eV) were near the −0.32 and −0.27 that we derived from single boundaries' profiles (Mouhib 2024, whose own value from the peak is about −0.16, and Robson 2016). Co and Cr in Zr were too strong by 1.2 and 0.5 eV, against tracer diffusion's −0.07 and 0 (Corvalán Moya 2007), and the cause is unchecked. In an as-grown Ru film, which needn't be at equilibrium, one impurity that segregates in our calculation wasn't enriched at the boundaries (Wang and co-workers). Nothing checks the deepest site or the added volume, and the clean boundaries' energies, which the reports print, failed a check against hot metals, by threefold in W and Mo.", "properties": {"free energy of segregation to the boundaries": {"bar": "unchecked", "least_change_taken_as_resolved": "0.7 eV"}}, "failed": {"a clean boundary's energy": "an error in a change of 0.60 in the logarithm, against a bar of 0.30 and 0.50 for predicting no change"}}, "limits": "Three ordered boundaries stand for a polycrystal's. The sites fill independently, so solutes neither attract nor repel one another, beyond their own images 5 to 10 Å away. Whether the solute would dissolve or precipitate isn't tested. A site is set aside if the boundary rebuilds around it and stays so without the solute. In the small cell one grain can slide about 1 Å towards a solute. Such sites are kept, and their number is rough. A solute with no preference comes out near −0.05 eV, since the sites that are counted can make several monolayers. The boundaries in Ti, hcp Co and Au include twins or other boundaries of low energy, since some that are more general rebuild in the potential. r²SCAN in the DFT code gives hcp Co a fault of −75 mJ/m², against a measured 27 (Korner 1983), and magnetises Pd, which is held nonmagnetic here. The causes are unchecked. A solute with spin starts from one state in each cell, and no lower one is sought. In test cells of non-magnetic metals, of which only Cu's had a grain boundary, other starts lowered none by more than 0.13 eV, except Co in Au (0.7 eV). At the twist boundaries of Ti and hcp Co, the k-mesh lacks some of the cell's symmetry along its long axis, which the DFT code may warn of. The effect wasn't measured.", "values": [{"property": "volume that one dissolved atom adds", "value": 3.6, "unit": "Å³"}, {"property": "free energy of segregation to the boundaries", "value": -2.102, "unit": "eV"}, {"property": "segregation energy at the deepest site that was calculated", "value": -2.796, "unit": "eV"}], "free_energy_of_segregation_eV_by_kelvin": {"400": -2.115, "500": -2.111, "600": -2.106, "700": -2.097, "800": -2.083, "900": -2.063}, "report": "W is bcc here, with a = 3.169 Å and a bulk modulus of 320 GPa.\nIn the grain, Te (in place of one W, 14 neighbours at 2.80–3.19 Å and the next at 4.49) changes the volume by +3.60 Å³, or +23% of one W atom's. The learned potential PET-OMat relaxed that cell, and r²SCAN relaxed it further.\nThe energy to move one Te from the grain to each site, without vibrations, so that a negative one attracts it. The learned potential PET-OMat picked and first relaxed these sites, and r²SCAN in the DFT code relaxed them further wherever its forces asked for that. A site's number names a place in that clean boundary, and is the same for every solute in this metal. Its count can take in other sites that are nearly alike.\n  Σ3(111) tilt, clean 2.58 J/m² at 0 K:\n    -2.13 eV, counted as 5.7 sites/nm² (in place of one W, 0.0 Å from site 3, 14 neighbours at 2.91–3.32 Å and the next at 4.48)\n    -1.63 eV, counted as 11.5 sites/nm² (in place of one W, 0.2 Å from site 2, 13 neighbours at 2.71–3.34 Å and the next at 3.81)\n    -1.28 eV, counted as 11.5 sites/nm² (in place of one W, 0.0 Å from site 1, with like sites only 2.49 Å apart, 11 neighbours at 2.53–3.07 Å and the next at 4.19)\n  Σ5(310) tilt, clean 2.38 J/m² at 0 K:\n    -1.73 eV, counted as 6.3 sites/nm² (in place of one W, 0.2 Å from site 2, 14 neighbours at 2.68–3.53 Å and the next at 4.07)\n    -1.67 eV, counted as 12.6 sites/nm² (in place of one W, 0.1 Å from site 1, with like sites only 2.57 Å apart, 13 neighbours at 2.60–3.59 Å and the next at 4.04)\n  Σ5(210) tilt, clean 2.93 J/m² at 0 K:\n    -2.80 eV, counted as 4.5 sites/nm² (in place of one W, 0.1 Å from site 1, 12 neighbours at 2.64–3.42 Å and the next at 4.00)\n    -2.68 eV, counted as 4.5 sites/nm² (in place of one W, 0.1 Å from site 4, 12 neighbours at 2.62–3.35 Å and the next at 3.98)\n    Sites set aside, since the metal stayed rebuilt in the potential once the solute was gone: 4.\nTo the three boundaries together, at 650 K and a quarter of a monolayer, the free energy of segregation is -2.10 eV. It would be -2.12 without the vibrations and thermal expansion, which are the learned potential's, on the structures that it relaxed.", "cells": [{"cell": "clean grain", "k_mesh": [6, 6, 6], "energy_eV": -1330853.9643856292, "stress_GPa": [[0.0317, 0.0, -0.0], [0.0, 0.0317, 0.0], [-0.0, 0.0, 0.0317]], "total_site_moment_bohr_magnetons": 0.0, "start_made_by": "the ideal lattice", "start_angstrom": {"symbols": ["W", "W", "W", "W", "W", "W", "W", "W", "W", "W", "W", "W", "W", "W", "W", "W", "W", "W", "W", "W", "W", "W", "W", "W", "W", "W", "W", "W", "W", "W", "W", "W", "W", "W", "W", "W", "W", "W", "W", "W", "W", "W", "W", "W", "W", "W", "W", "W", "W", "W", "W", "W", "W", "W", "W", "W", "W", "W", "W", "W", "W", "W", "W", "W", "W", "W", "W", "W", "W", "W", "W", "W", "W", "W", "W", "W", "W", "W", "W", "W", "W", "W", "W", "W", "W", "W", "W", "W", "W", "W", "W", "W", "W", "W", "W", "W", "W", "W", "W", "W", "W", "W", "W", "W", "W", "W", "W", "W", "W", "W", "W", "W", "W", "W", "W", "W", "W", "W", "W", "W", "W", "W", "W", "W", "W", "W", "W", "W"], "cell": [[12.6752, 0.0, 0.0], [0.0, 12.6752, 0.0], [0.0, 0.0, 12.6752]], "positions": [[0.0, 0.0, 0.0], [1.5844, 1.5844, 1.5844], [0.0, 0.0, 3.1688], [1.5844, 1.5844, 4.7532], [0.0, 0.0, 6.3376], [1.5844, 1.5844, 7.922], [0.0, 0.0, 9.5064], [1.5844, 1.5844, 11.0908], [0.0, 3.1688, 0.0], [1.5844, 4.7532, 1.5844], [0.0, 3.1688, 3.1688], [1.5844, 4.7532, 4.7532], [0.0, 3.1688, 6.3376], [1.5844, 4.7532, 7.922], [0.0, 3.1688, 9.5064], [1.5844, 4.7532, 11.0908], [0.0, 6.3376, 0.0], [1.5844, 7.922, 1.5844], [0.0, 6.3376, 3.1688], [1.5844, 7.922, 4.7532], [0.0, 6.3376, 6.3376], [1.5844, 7.922, 7.922], [0.0, 6.3376, 9.5064], [1.5844, 7.922, 11.0908], [0.0, 9.5064, 0.0], [1.5844, 11.0908, 1.5844], [0.0, 9.5064, 3.1688], [1.5844, 11.0908, 4.7532], [0.0, 9.5064, 6.3376], [1.5844, 11.0908, 7.922], [0.0, 9.5064, 9.5064], [1.5844, 11.0908, 11.0908], [3.1688, 0.0, 0.0], [4.7532, 1.5844, 1.5844], [3.1688, 0.0, 3.1688], [4.7532, 1.5844, 4.7532], [3.1688, 0.0, 6.3376], [4.7532, 1.5844, 7.922], [3.1688, 0.0, 9.5064], [4.7532, 1.5844, 11.0908], [3.1688, 3.1688, 0.0], [4.7532, 4.7532, 1.5844], [3.1688, 3.1688, 3.1688], [4.7532, 4.7532, 4.7532], [3.1688, 3.1688, 6.3376], [4.7532, 4.7532, 7.922], [3.1688, 3.1688, 9.5064], [4.7532, 4.7532, 11.0908], [3.1688, 6.3376, 0.0], [4.7532, 7.922, 1.5844], [3.1688, 6.3376, 3.1688], [4.7532, 7.922, 4.7532], [3.1688, 6.3376, 6.3376], [4.7532, 7.922, 7.922], [3.1688, 6.3376, 9.5064], [4.7532, 7.922, 11.0908], [3.1688, 9.5064, 0.0], [4.7532, 11.0908, 1.5844], [3.1688, 9.5064, 3.1688], [4.7532, 11.0908, 4.7532], [3.1688, 9.5064, 6.3376], [4.7532, 11.0908, 7.922], [3.1688, 9.5064, 9.5064], [4.7532, 11.0908, 11.0908], [6.3376, 0.0, 0.0], [7.922, 1.5844, 1.5844], [6.3376, 0.0, 3.1688], [7.922, 1.5844, 4.7532], [6.3376, 0.0, 6.3376], [7.922, 1.5844, 7.922], [6.3376, 0.0, 9.5064], [7.922, 1.5844, 11.0908], [6.3376, 3.1688, 0.0], [7.922, 4.7532, 1.5844], [6.3376, 3.1688, 3.1688], [7.922, 4.7532, 4.7532], [6.3376, 3.1688, 6.3376], [7.922, 4.7532, 7.922], [6.3376, 3.1688, 9.5064], [7.922, 4.7532, 11.0908], [6.3376, 6.3376, 0.0], [7.922, 7.922, 1.5844], [6.3376, 6.3376, 3.1688], [7.922, 7.922, 4.7532], [6.3376, 6.3376, 6.3376], [7.922, 7.922, 7.922], [6.3376, 6.3376, 9.5064], [7.922, 7.922, 11.0908], [6.3376, 9.5064, 0.0], [7.922, 11.0908, 1.5844], [6.3376, 9.5064, 3.1688], [7.922, 11.0908, 4.7532], [6.3376, 9.5064, 6.3376], [7.922, 11.0908, 7.922], [6.3376, 9.5064, 9.5064], [7.922, 11.0908, 11.0908], [9.5064, 0.0, 0.0], [11.0908, 1.5844, 1.5844], [9.5064, 0.0, 3.1688], [11.0908, 1.5844, 4.7532], [9.5064, 0.0, 6.3376], [11.0908, 1.5844, 7.922], [9.5064, 0.0, 9.5064], [11.0908, 1.5844, 11.0908], [9.5064, 3.1688, 0.0], [11.0908, 4.7532, 1.5844], [9.5064, 3.1688, 3.1688], [11.0908, 4.7532, 4.7532], [9.5064, 3.1688, 6.3376], [11.0908, 4.7532, 7.922], [9.5064, 3.1688, 9.5064], [11.0908, 4.7532, 11.0908], [9.5064, 6.3376, 0.0], [11.0908, 7.922, 1.5844], [9.5064, 6.3376, 3.1688], [11.0908, 7.922, 4.7532], [9.5064, 6.3376, 6.3376], [11.0908, 7.922, 7.922], [9.5064, 6.3376, 9.5064], [11.0908, 7.922, 11.0908], [9.5064, 9.5064, 0.0], [11.0908, 11.0908, 1.5844], [9.5064, 9.5064, 3.1688], [11.0908, 11.0908, 4.7532], [9.5064, 9.5064, 6.3376], [11.0908, 11.0908, 7.922], [9.5064, 9.5064, 9.5064], [11.0908, 11.0908, 11.0908]]}, "relaxed_by_dft_angstrom": {"symbols": ["W", "W", "W", "W", "W", "W", "W", "W", "W", "W", "W", "W", "W", "W", "W", "W", "W", "W", "W", "W", "W", "W", "W", "W", "W", "W", "W", "W", "W", "W", "W", "W", "W", "W", "W", "W", "W", "W", "W", "W", "W", "W", "W", "W", "W", "W", "W", "W", "W", "W", "W", "W", "W", "W", "W", "W", "W", "W", "W", "W", "W", "W", "W", "W", "W", "W", "W", "W", "W", "W", "W", "W", "W", "W", "W", "W", "W", "W", "W", "W", "W", "W", "W", "W", "W", "W", "W", "W", "W", "W", "W", "W", "W", "W", "W", "W", "W", "W", "W", "W", "W", "W", "W", "W", "W", "W", "W", "W", "W", "W", "W", "W", "W", "W", "W", "W", "W", "W", "W", "W", "W", "W", "W", "W", "W", "W", "W", "W"], "cell": [[12.6752, 0.0, 0.0], [0.0, 12.6752, 0.0], [0.0, 0.0, 12.6752]], "positions": [[-0.0, -0.0, -0.0], [1.5844, 1.5844, 1.5844], [-0.0, -0.0, 3.1688], [1.5844, 1.5844, 4.7532], [-0.0, -0.0, 6.3376], [1.5844, 1.5844, 7.922], [-0.0, -0.0, 9.5064], [1.5844, 1.5844, 11.0908], [-0.0, 3.1688, -0.0], [1.5844, 4.7532, 1.5844], [-0.0, 3.1688, 3.1688], [1.5844, 4.7532, 4.7532], [-0.0, 3.1688, 6.3376], [1.5844, 4.7532, 7.922], [-0.0, 3.1688, 9.5064], [1.5844, 4.7532, 11.0908], [-0.0, 6.3376, -0.0], [1.5844, 7.922, 1.5844], [-0.0, 6.3376, 3.1688], [1.5844, 7.922, 4.7532], [-0.0, 6.3376, 6.3376], [1.5844, 7.922, 7.922], [-0.0, 6.3376, 9.5064], [1.5844, 7.922, 11.0908], [-0.0, 9.5064, -0.0], [1.5844, 11.0908, 1.5844], [-0.0, 9.5064, 3.1688], [1.5844, 11.0908, 4.7532], [-0.0, 9.5064, 6.3376], [1.5844, 11.0908, 7.922], [-0.0, 9.5064, 9.5064], [1.5844, 11.0908, 11.0908], [3.1688, -0.0, -0.0], [4.7532, 1.5844, 1.5844], [3.1688, -0.0, 3.1688], [4.7532, 1.5844, 4.7532], [3.1688, -0.0, 6.3376], [4.7532, 1.5844, 7.922], [3.1688, -0.0, 9.5064], [4.7532, 1.5844, 11.0908], [3.1688, 3.1688, -0.0], [4.7532, 4.7532, 1.5844], [3.1688, 3.1688, 3.1688], [4.7532, 4.7532, 4.7532], [3.1688, 3.1688, 6.3376], [4.7532, 4.7532, 7.922], [3.1688, 3.1688, 9.5064], [4.7532, 4.7532, 11.0908], [3.1688, 6.3376, -0.0], [4.7532, 7.922, 1.5844], [3.1688, 6.3376, 3.1688], [4.7532, 7.922, 4.7532], [3.1688, 6.3376, 6.3376], [4.7532, 7.922, 7.922], [3.1688, 6.3376, 9.5064], [4.7532, 7.922, 11.0908], [3.1688, 9.5064, -0.0], [4.7532, 11.0908, 1.5844], [3.1688, 9.5064, 3.1688], [4.7532, 11.0908, 4.7532], [3.1688, 9.5064, 6.3376], [4.7532, 11.0908, 7.922], [3.1688, 9.5064, 9.5064], [4.7532, 11.0908, 11.0908], [6.3376, -0.0, -0.0], [7.922, 1.5844, 1.5844], [6.3376, -0.0, 3.1688], [7.922, 1.5844, 4.7532], [6.3376, -0.0, 6.3376], [7.922, 1.5844, 7.922], [6.3376, -0.0, 9.5064], [7.922, 1.5844, 11.0908], [6.3376, 3.1688, -0.0], [7.922, 4.7532, 1.5844], [6.3376, 3.1688, 3.1688], [7.922, 4.7532, 4.7532], [6.3376, 3.1688, 6.3376], [7.922, 4.7532, 7.922], [6.3376, 3.1688, 9.5064], [7.922, 4.7532, 11.0908], [6.3376, 6.3376, -0.0], [7.922, 7.922, 1.5844], [6.3376, 6.3376, 3.1688], [7.922, 7.922, 4.7532], [6.3376, 6.3376, 6.3376], [7.922, 7.922, 7.922], [6.3376, 6.3376, 9.5064], [7.922, 7.922, 11.0908], [6.3376, 9.5064, -0.0], [7.922, 11.0908, 1.5844], [6.3376, 9.5064, 3.1688], [7.922, 11.0908, 4.7532], [6.3376, 9.5064, 6.3376], [7.922, 11.0908, 7.922], [6.3376, 9.5064, 9.5064], [7.922, 11.0908, 11.0908], [9.5064, -0.0, -0.0], [11.0908, 1.5844, 1.5844], [9.5064, -0.0, 3.1688], [11.0908, 1.5844, 4.7532], [9.5064, -0.0, 6.3376], [11.0908, 1.5844, 7.922], [9.5064, -0.0, 9.5064], [11.0908, 1.5844, 11.0908], [9.5064, 3.1688, -0.0], [11.0908, 4.7532, 1.5844], [9.5064, 3.1688, 3.1688], [11.0908, 4.7532, 4.7532], [9.5064, 3.1688, 6.3376], [11.0908, 4.7532, 7.922], [9.5064, 3.1688, 9.5064], [11.0908, 4.7532, 11.0908], [9.5064, 6.3376, -0.0], [11.0908, 7.922, 1.5844], [9.5064, 6.3376, 3.1688], [11.0908, 7.922, 4.7532], [9.5064, 6.3376, 6.3376], [11.0908, 7.922, 7.922], [9.5064, 6.3376, 9.5064], [11.0908, 7.922, 11.0908], [9.5064, 9.5064, -0.0], [11.0908, 11.0908, 1.5844], [9.5064, 9.5064, 3.1688], [11.0908, 11.0908, 4.7532], [9.5064, 9.5064, 6.3376], [11.0908, 11.0908, 7.922], [9.5064, 9.5064, 9.5064], [11.0908, 11.0908, 11.0908]]}}, {"cell": "grain with one Te", "site": "in place of one W, 14 neighbours at 2.80–3.19 Å and the next at 4.49", "energy_from_the_grain_eV": 0.0, "k_mesh": [6, 6, 6], "energy_eV": -1327448.4329673147, "stress_GPa": [[-0.5337, 0.0, -0.0], [0.0, -0.5337, 0.0], [-0.0, 0.0, -0.5337]], "total_site_moment_bohr_magnetons": 0.0, "start_made_by": "relaxation in the learned potential PET-OMat", "start_angstrom": {"symbols": ["Te", "W", "W", "W", "W", "W", "W", "W", "W", "W", "W", "W", "W", "W", "W", "W", "W", "W", "W", "W", "W", "W", "W", "W", "W", "W", "W", "W", "W", "W", "W", "W", "W", "W", "W", "W", "W", "W", "W", "W", "W", "W", "W", "W", "W", "W", "W", "W", "W", "W", "W", "W", "W", "W", "W", "W", "W", "W", "W", "W", "W", "W", "W", "W", "W", "W", "W", "W", "W", "W", "W", "W", "W", "W", "W", "W", "W", "W", "W", "W", "W", "W", "W", "W", "W", "W", "W", "W", "W", "W", "W", "W", "W", "W", "W", "W", "W", "W", "W", "W", "W", "W", "W", "W", "W", "W", "W", "W", "W", "W", "W", "W", "W", "W", "W", "W", "W", "W", "W", "W", "W", "W", "W", "W", "W", "W", "W", "W"], "cell": [[12.6752, 0.0, 0.0], [0.0, 12.6752, 0.0], [0.0, 0.0, 12.6752]], "positions": [[0.000457, 0.001355, 0.004553], [1.611327, 1.612225, 1.615423], [0.000457, 0.001355, 3.19467], [1.587153, 1.588051, 4.766397], [0.000457, 0.001355, 6.342153], [1.587153, 1.588051, 7.917908], [0.000457, 0.001355, 9.489636], [1.611327, 1.612225, 11.068883], [0.000457, 3.191472, 0.004553], [1.587153, 4.7632, 1.591249], [0.000457, 3.173374, 3.176572], [1.585547, 4.755018, 4.758215], [0.000457, 3.171244, 6.342153], [1.585547, 4.755018, 7.92609], [0.000457, 3.173374, 9.507734], [1.587153, 4.7632, 11.093057], [0.000457, 6.338955, 0.004553], [1.587153, 7.914711, 1.591249], [0.000457, 6.338955, 3.174442], [1.585547, 7.922893, 4.758215], [0.000457, 6.338955, 6.342153], [1.585547, 7.922893, 7.92609], [0.000457, 6.338955, 9.509864], [1.587153, 7.914711, 11.093057], [0.000457, 9.486438, 0.004553], [1.611327, 11.065685, 1.615423], [0.000457, 9.504536, 3.176572], [1.587153, 11.089859, 4.766397], [0.000457, 9.506667, 6.342153], [1.587153, 11.089859, 7.917908], [0.000457, 9.504536, 9.507734], [1.611327, 11.065685, 11.068883], [3.190574, 0.001355, 0.004553], [4.762302, 1.588051, 1.591249], [3.172476, 0.001355, 3.176572], [4.75412, 1.586445, 4.758215], [3.170346, 0.001355, 6.342153], [4.75412, 1.586445, 7.92609], [3.172476, 0.001355, 9.507734], [4.762302, 1.588051, 11.093057], [3.172476, 3.173374, 0.004553], [4.75412, 4.755018, 1.589643], [3.169008, 3.169906, 3.173104], [4.755706, 4.756604, 4.759802], [3.170524, 3.171422, 6.342153], [4.755706, 4.756604, 7.924504], [3.169008, 3.169906, 9.511202], [4.75412, 4.755018, 11.094663], [3.170346, 6.338955, 0.004553], [4.75412, 7.922893, 1.589643], [3.170524, 6.338955, 3.17462], [4.755706, 7.921306, 4.759802], [3.170448, 6.338955, 6.342153], [4.755706, 7.921306, 7.924504], [3.170524, 6.338955, 9.509686], [4.75412, 7.922893, 11.094663], [3.172476, 9.504536, 0.004553], [4.762302, 11.089859, 1.591249], [3.169008, 9.508004, 3.173104], [4.75412, 11.091465, 4.758215], [3.170524, 9.506489, 6.342153], [4.75412, 11.091465, 7.92609], [3.169008, 9.508004, 9.511202], [4.762302, 11.089859, 11.093057], [6.338057, 0.001355, 0.004553], [7.913813, 1.588051, 1.591249], [6.338057, 0.001355, 3.174442], [7.921995, 1.586445, 4.758215], [6.338057, 0.001355, 6.342153], [7.921995, 1.586445, 7.92609], [6.338057, 0.001355, 9.509864], [7.913813, 1.588051, 11.093057], [6.338057, 3.171244, 0.004553], [7.921995, 4.755018, 1.589643], [6.338057, 3.171422, 3.17462], [7.920408, 4.756604, 4.759802], [6.338057, 3.171346, 6.342153], [7.920408, 4.756604, 7.924504], [6.338057, 3.171422, 9.509686], [7.921995, 4.755018, 11.094663], [6.338057, 6.338955, 0.004553], [7.921995, 7.922893, 1.589643], [6.338057, 6.338955, 3.174544], [7.920408, 7.921306, 4.759802], [6.338057, 6.338955, 6.342153], [7.920408, 7.921306, 7.924504], [6.338057, 6.338955, 9.509762], [7.921995, 7.922893, 11.094663], [6.338057, 9.506667, 0.004553], [7.913813, 11.089859, 1.591249], [6.338057, 9.506489, 3.17462], [7.921995, 11.091465, 4.758215], [6.338057, 9.506565, 6.342153], [7.921995, 11.091465, 7.92609], [6.338057, 9.506489, 9.509686], [7.913813, 11.089859, 11.093057], [9.48554, 0.001355, 0.004553], [11.064787, 1.612225, 1.615423], [9.503638, 0.001355, 3.176572], [11.088961, 1.588051, 4.766397], [9.505768, 0.001355, 6.342153], [11.088961, 1.588051, 7.917908], [9.503638, 0.001355, 9.507734], [11.064787, 1.612225, 11.068883], [9.503638, 3.173374, 0.004553], [11.088961, 4.7632, 1.591249], [9.507106, 3.169906, 3.173104], [11.090567, 4.755018, 4.758215], [9.50559, 3.171422, 6.342153], [11.090567, 4.755018, 7.92609], [9.507106, 3.169906, 9.511202], [11.088961, 4.7632, 11.093057], [9.505768, 6.338955, 0.004553], [11.088961, 7.914711, 1.591249], [9.50559, 6.338955, 3.17462], [11.090567, 7.922893, 4.758215], [9.505666, 6.338955, 6.342153], [11.090567, 7.922893, 7.92609], [9.50559, 6.338955, 9.509686], [11.088961, 7.914711, 11.093057], [9.503638, 9.504536, 0.004553], [11.064787, 11.065685, 1.615423], [9.507106, 9.508004, 3.173104], [11.088961, 11.089859, 4.766397], [9.50559, 9.506489, 6.342153], [11.088961, 11.089859, 7.917908], [9.507106, 9.508004, 9.511202], [11.064787, 11.065685, 11.068883]]}, "relaxed_by_dft_angstrom": {"symbols": ["Te", "W", "W", "W", "W", "W", "W", "W", "W", "W", "W", "W", "W", "W", "W", "W", "W", "W", "W", "W", "W", "W", "W", "W", "W", "W", "W", "W", "W", "W", "W", "W", "W", "W", "W", "W", "W", "W", "W", "W", "W", "W", "W", "W", "W", "W", "W", "W", "W", "W", "W", "W", "W", "W", "W", "W", "W", "W", "W", "W", "W", "W", "W", "W", "W", "W", "W", "W", "W", "W", "W", "W", "W", "W", "W", "W", "W", "W", "W", "W", "W", "W", "W", "W", "W", "W", "W", "W", "W", "W", "W", "W", "W", "W", "W", "W", "W", "W", "W", "W", "W", "W", "W", "W", "W", "W", "W", "W", "W", "W", "W", "W", "W", "W", "W", "W", "W", "W", "W", "W", "W", "W", "W", "W", "W", "W", "W", "W"], "cell": [[12.6752, 0.0, 0.0], [0.0, 12.6752, 0.0], [0.0, 0.0, 12.6752]], "positions": [[0.000457, 0.001355, 0.004553], [1.614681, 1.61558, 1.618777], [0.000457, 0.001355, 3.199296], [1.587187, 1.588085, 4.767646], [0.000457, 0.001355, 6.342153], [1.587187, 1.588085, 7.91666], [0.000457, 0.001355, 9.485009], [1.614681, 1.61558, 11.065529], [0.000457, 3.196099, 0.004553], [1.587187, 4.764448, 1.591283], [0.000457, 3.174908, 3.178105], [1.585354, 4.754875, 4.758072], [0.000457, 3.173406, 6.342153], [1.585354, 4.754875, 7.926233], [0.000457, 3.174908, 9.5062], [1.587187, 4.764448, 11.093023], [0.000457, 6.338955, 0.004553], [1.587187, 7.913462, 1.591283], [0.000457, 6.338955, 3.176604], [1.585354, 7.923036, 4.758072], [0.000457, 6.338955, 6.342153], [1.585354, 7.923036, 7.926233], [0.000457, 6.338955, 9.507702], [1.587187, 7.913462, 11.093023], [0.000457, 9.481812, 0.004553], [1.614681, 11.062331, 1.618777], [0.000457, 9.503003, 3.178105], [1.587187, 11.089825, 4.767646], [0.000457, 9.504504, 6.342153], [1.587187, 11.089825, 7.91666], [0.000457, 9.503003, 9.5062], [1.614681, 11.062331, 11.065529], [3.195201, 0.001355, 0.004553], [4.76355, 1.588085, 1.591283], [3.17401, 0.001355, 3.178105], [4.753977, 1.586252, 4.758072], [3.172508, 0.001355, 6.342153], [4.753977, 1.586252, 7.926233], [3.17401, 0.001355, 9.5062], [4.76355, 1.588085, 11.093023], [3.17401, 3.174908, 0.004553], [4.753977, 4.754875, 1.589449], [3.169648, 3.170546, 3.173744], [4.755699, 4.756597, 4.759795], [3.171074, 3.171972, 6.342153], [4.755699, 4.756597, 7.924511], [3.169648, 3.170546, 9.510562], [4.753977, 4.754875, 11.094856], [3.172508, 6.338955, 0.004553], [4.753977, 7.923036, 1.589449], [3.171074, 6.338955, 3.17517], [4.755699, 7.921313, 4.759795], [3.173312, 6.338955, 6.342153], [4.755699, 7.921313, 7.924511], [3.171074, 6.338955, 9.509136], [4.753977, 7.923036, 11.094856], [3.17401, 9.503003, 0.004553], [4.76355, 11.089825, 1.591283], [3.169648, 9.507364, 3.173744], [4.753977, 11.091659, 4.758072], [3.171074, 9.505938, 6.342153], [4.753977, 11.091659, 7.926233], [3.169648, 9.507364, 9.510562], [4.76355, 11.089825, 11.093023], [6.338057, 0.001355, 0.004553], [7.912564, 1.588085, 1.591283], [6.338057, 0.001355, 3.176604], [7.922138, 1.586252, 4.758072], [6.338057, 0.001355, 6.342153], [7.922138, 1.586252, 7.926233], [6.338057, 0.001355, 9.507702], [7.912564, 1.588085, 11.093023], [6.338057, 3.173406, 0.004553], [7.922138, 4.754875, 1.589449], [6.338057, 3.171972, 3.17517], [7.920415, 4.756597, 4.759795], [6.338057, 3.17421, 6.342153], [7.920415, 4.756597, 7.924511], [6.338057, 3.171972, 9.509136], [7.922138, 4.754875, 11.094856], [6.338057, 6.338955, 0.004553], [7.922138, 7.923036, 1.589449], [6.338057, 6.338955, 3.177408], [7.920415, 7.921313, 4.759795], [6.338057, 6.338955, 6.342153], [7.920415, 7.921313, 7.924511], [6.338057, 6.338955, 9.506898], [7.922138, 7.923036, 11.094856], [6.338057, 9.504504, 0.004553], [7.912564, 11.089825, 1.591283], [6.338057, 9.505938, 3.17517], [7.922138, 11.091659, 4.758072], [6.338057, 9.5037, 6.342153], [7.922138, 11.091659, 7.926233], [6.338057, 9.505938, 9.509136], [7.912564, 11.089825, 11.093023], [9.480914, 0.001355, 0.004553], [11.061433, 1.61558, 1.618777], [9.502105, 0.001355, 3.178105], [11.088927, 1.588085, 4.767646], [9.503606, 0.001355, 6.342153], [11.088927, 1.588085, 7.91666], [9.502105, 0.001355, 9.5062], [11.061433, 1.61558, 11.065529], [9.502105, 3.174908, 0.004553], [11.088927, 4.764448, 1.591283], [9.506466, 3.170546, 3.173744], [11.090761, 4.754875, 4.758072], [9.50504, 3.171972, 6.342153], [11.090761, 4.754875, 7.926233], [9.506466, 3.170546, 9.510562], [11.088927, 4.764448, 11.093023], [9.503606, 6.338955, 0.004553], [11.088927, 7.913462, 1.591283], [9.50504, 6.338955, 3.17517], [11.090761, 7.923036, 4.758072], [9.502802, 6.338955, 6.342153], [11.090761, 7.923036, 7.926233], [9.50504, 6.338955, 9.509136], [11.088927, 7.913462, 11.093023], [9.502105, 9.503003, 0.004553], [11.061433, 11.062331, 1.618777], [9.506466, 9.507364, 3.173744], [11.088927, 11.089825, 4.767646], [9.50504, 9.505938, 6.342153], [11.088927, 11.089825, 7.91666], [9.506466, 9.507364, 9.510562], [11.061433, 11.062331, 11.065529]]}}, {"cell": "clean Σ3(111) tilt boundary", "k_mesh": [5, 5, 2], "energy_eV": -998118.0298213629, "stress_GPa": [[3.2011, 0.0045, -0.0], [0.0045, 3.2063, 0.0], [-0.0, 0.0, 0.6049]], "total_site_moment_bohr_magnetons": 0.0, "start_made_by": "relaxation in the learned potential PET-OMat", "start_angstrom": {"symbols": ["W", "W", "W", "W", "W", "W", "W", "W", "W", "W", "W", "W", "W", "W", "W", "W", "W", "W", "W", "W", "W", "W", "W", "W", "W", "W", "W", "W", "W", "W", "W", "W", "W", "W", "W", "W", "W", "W", "W", "W", "W", "W", "W", "W", "W", "W", "W", "W", "W", "W", "W", "W", "W", "W", "W", "W", "W", "W", "W", "W", "W", "W", "W", "W", "W", "W", "W", "W", "W", "W", "W", "W", "W", "W", "W", "W", "W", "W", "W", "W", "W", "W", "W", "W", "W", "W", "W", "W", "W", "W", "W", "W", "W", "W", "W", "W"], "cell": [[8.96272, -0.0, -0.0], [4.48136, 7.761943, -0.0], [-2.24068, 1.293657, 22.683283]], "positions": [[3.373783, 1.951391, 17.48035], [5.614534, 3.245007, 18.725477], [7.855053, 4.538757, 19.48855], [3.374066, 1.951228, 20.377689], [5.614447, 3.245057, 21.345914], [7.854928, 4.538829, 22.229298], [1.132801, 0.657908, 0.478503], [3.373283, 1.95168, 1.361887], [5.613664, 3.245509, 2.330112], [1.132676, 0.65798, 3.219251], [3.373195, 1.95173, 3.982324], [5.613946, 3.245346, 5.227451], [5.614208, 3.245195, 16.236951], [3.373164, 4.539063, 15.473301], [3.37325, 1.951699, 14.583852], [5.613972, 3.245331, 13.614098], [3.37338, 4.538938, 12.741907], [3.373524, 1.95154, 11.819066], [5.614205, 3.245197, 10.888735], [1.132989, 0.657799, 9.965894], [3.373757, 1.951406, 9.093703], [5.614479, 3.245039, 8.123949], [1.133206, 0.657674, 7.2345], [3.373521, 1.951542, 6.47085], [5.614463, 5.832362, 17.48035], [7.855214, 7.125979, 18.725477], [10.095733, 8.419729, 19.48855], [5.614745, 5.832199, 20.377689], [7.855127, 7.126029, 21.345914], [10.095608, 8.419801, 22.229298], [3.373481, 4.538879, 0.478503], [5.613963, 5.832651, 1.361887], [7.854344, 7.126481, 2.330112], [3.373356, 4.538952, 3.219251], [5.613875, 5.832702, 3.982324], [7.854626, 7.126318, 5.227451], [7.854888, 7.126167, 16.236951], [5.613844, 8.420034, 15.473301], [5.61393, 5.83267, 14.583852], [7.854652, 7.126303, 13.614098], [5.61406, 8.419909, 12.741907], [5.614204, 5.832512, 11.819066], [7.854885, 7.126169, 10.888735], [3.373669, 4.538771, 9.965894], [5.614437, 5.832377, 9.093703], [7.855159, 7.12601, 8.123949], [3.373886, 4.538646, 7.2345], [5.614201, 5.832514, 6.47085], [-1.107577, 1.951391, 17.48035], [1.133174, 3.245007, 18.725477], [3.373693, 4.538757, 19.48855], [-1.107294, 1.951228, 20.377689], [1.133087, 3.245057, 21.345914], [3.373568, 4.538829, 22.229298], [5.614161, 0.657908, 0.478503], [7.854642, 1.95168, 1.361887], [10.095024, 3.245509, 2.330112], [5.614036, 0.65798, 3.219251], [7.854555, 1.95173, 3.982324], [10.095306, 3.245346, 5.227451], [1.132848, 3.245195, 16.236951], [7.854524, 4.539063, 15.473301], [7.85461, 1.951699, 14.583852], [1.132612, 3.245331, 13.614098], [7.85474, 4.538938, 12.741907], [7.854884, 1.95154, 11.819066], [1.132845, 3.245197, 10.888735], [5.614349, 0.657799, 9.965894], [7.855117, 1.951406, 9.093703], [1.133119, 3.245039, 8.123949], [5.614566, 0.657674, 7.2345], [7.854881, 1.951542, 6.47085], [1.133103, 5.832362, 17.48035], [3.373854, 7.125979, 18.725477], [5.614373, 8.419729, 19.48855], [1.133386, 5.832199, 20.377689], [3.373767, 7.126029, 21.345914], [5.614248, 8.419801, 22.229298], [7.854841, 4.538879, 0.478503], [10.095322, 5.832651, 1.361887], [12.335704, 7.126481, 2.330112], [7.854716, 4.538952, 3.219251], [10.095235, 5.832702, 3.982324], [12.335986, 7.126318, 5.227451], [3.373528, 7.126167, 16.236951], [10.095204, 8.420034, 15.473301], [10.09529, 5.83267, 14.583852], [3.373292, 7.126303, 13.614098], [10.09542, 8.419909, 12.741907], [10.095564, 5.832512, 11.819066], [3.373525, 7.126169, 10.888735], [7.855029, 4.538771, 9.965894], [10.095797, 5.832377, 9.093703], [3.373799, 7.12601, 8.123949], [7.855245, 4.538646, 7.2345], [10.095561, 5.832514, 6.47085]]}, "relaxed_by_dft_angstrom": {"symbols": ["W", "W", "W", "W", "W", "W", "W", "W", "W", "W", "W", "W", "W", "W", "W", "W", "W", "W", "W", "W", "W", "W", "W", "W", "W", "W", "W", "W", "W", "W", "W", "W", "W", "W", "W", "W", "W", "W", "W", "W", "W", "W", "W", "W", "W", "W", "W", "W", "W", "W", "W", "W", "W", "W", "W", "W", "W", "W", "W", "W", "W", "W", "W", "W", "W", "W", "W", "W", "W", "W", "W", "W", "W", "W", "W", "W", "W", "W", "W", "W", "W", "W", "W", "W", "W", "W", "W", "W", "W", "W", "W", "W", "W", "W", "W", "W"], "cell": [[8.96272, 0.0, 0.0], [4.48136, 7.761943, 0.0], [-2.24068, 1.293657, 22.683283]], "positions": [[3.37345, 1.951583, 17.48807], [5.614173, 3.245215, 18.728719], [7.8549, 4.538845, 19.471028], [3.373553, 1.951524, 20.388191], [5.614162, 3.245222, 21.335154], [7.854886, 4.538853, 22.244527], [1.132843, 0.657884, 0.463274], [3.373567, 1.951516, 1.372647], [5.614177, 3.245213, 2.31961], [1.132829, 0.657892, 3.236773], [3.373556, 1.951522, 3.979082], [5.61428, 3.245154, 5.219731], [5.614155, 3.245226, 16.237531], [3.373458, 4.538893, 15.479676], [3.373469, 1.951572, 14.577424], [5.614112, 3.245251, 13.626086], [3.373487, 4.538876, 12.730171], [3.373558, 1.951521, 11.828872], [5.614171, 3.245217, 10.878929], [1.132883, 0.657861, 9.97763], [3.373617, 1.951486, 9.081715], [5.614261, 3.245165, 8.130377], [1.132911, 0.657844, 7.228125], [3.373575, 1.951511, 6.47027], [5.61413, 5.832555, 17.48807], [7.854853, 7.126187, 18.728719], [10.09558, 8.419817, 19.471028], [5.614233, 5.832495, 20.388191], [7.854842, 7.126193, 21.335154], [10.095566, 8.419825, 22.244527], [3.373523, 4.538855, 0.463274], [5.614247, 5.832487, 1.372647], [7.854857, 7.126185, 2.31961], [3.373509, 4.538863, 3.236773], [5.614236, 5.832494, 3.979082], [7.85496, 7.126125, 5.219731], [7.854835, 7.126198, 16.237531], [5.614138, 8.419864, 15.479676], [5.614149, 5.832544, 14.577424], [7.854792, 7.126222, 13.626086], [5.614167, 8.419848, 12.730171], [5.614238, 5.832492, 11.828872], [7.854851, 7.126188, 10.878929], [3.373563, 4.538832, 9.97763], [5.614297, 5.832458, 9.081715], [7.854941, 7.126136, 8.130377], [3.373591, 4.538816, 7.228125], [5.614255, 5.832483, 6.47027], [-1.10791, 1.951583, 17.48807], [1.132813, 3.245215, 18.728719], [3.37354, 4.538845, 19.471028], [-1.107807, 1.951524, 20.388191], [1.132802, 3.245222, 21.335154], [3.373526, 4.538853, 22.244527], [5.614203, 0.657884, 0.463274], [7.854927, 1.951516, 1.372647], [10.095537, 3.245213, 2.31961], [5.614189, 0.657892, 3.236773], [7.854916, 1.951522, 3.979082], [10.09564, 3.245154, 5.219731], [1.132795, 3.245226, 16.237531], [7.854818, 4.538893, 15.479676], [7.854829, 1.951572, 14.577424], [1.132752, 3.245251, 13.626086], [7.854847, 4.538876, 12.730171], [7.854918, 1.951521, 11.828872], [1.132811, 3.245217, 10.878929], [5.614243, 0.657861, 9.97763], [7.854977, 1.951486, 9.081715], [1.132901, 3.245165, 8.130377], [5.614271, 0.657844, 7.228125], [7.854935, 1.951511, 6.47027], [1.13277, 5.832555, 17.48807], [3.373493, 7.126187, 18.728719], [5.61422, 8.419817, 19.471028], [1.132873, 5.832495, 20.388191], [3.373482, 7.126193, 21.335154], [5.614206, 8.419825, 22.244527], [7.854883, 4.538855, 0.463274], [10.095607, 5.832487, 1.372647], [12.336217, 7.126185, 2.31961], [7.854869, 4.538863, 3.236773], [10.095596, 5.832494, 3.979082], [12.33632, 7.126125, 5.219731], [3.373475, 7.126198, 16.237531], [10.095498, 8.419864, 15.479676], [10.095509, 5.832544, 14.577424], [3.373432, 7.126222, 13.626086], [10.095527, 8.419848, 12.730171], [10.095598, 5.832492, 11.828872], [3.373491, 7.126188, 10.878929], [7.854923, 4.538832, 9.97763], [10.095657, 5.832458, 9.081715], [3.373581, 7.126136, 8.130377], [7.854951, 4.538816, 7.228125], [10.095615, 5.832483, 6.47027]]}}, {"cell": "Σ3(111) tilt boundary with one Te", "site": "in place of one W, 0.0 Å from site 3, 14 neighbours at 2.91–3.32 Å and the next at 4.48", "energy_from_the_grain_eV": -2.132, "k_mesh": [5, 5, 2], "energy_eV": -994714.6151067556, "stress_GPa": [[2.353, 0.001, -0.0029], [0.001, 2.3542, 0.0017], [-0.0029, 0.0017, -0.7774]], "total_site_moment_bohr_magnetons": 0.0, "start_made_by": "relaxation in the learned potential PET-OMat", "start_angstrom": {"symbols": ["W", "W", "W", "W", "W", "W", "W", "W", "W", "W", "W", "W", "W", "W", "W", "W", "W", "W", "W", "W", "W", "W", "W", "W", "W", "W", "W", "W", "W", "W", "W", "W", "W", "W", "W", "W", "W", "W", "W", "W", "W", "W", "W", "W", "W", "W", "W", "W", "W", "W", "W", "W", "W", "W", "W", "W", "W", "W", "W", "Te", "W", "W", "W", "W", "W", "W", "W", "W", "W", "W", "W", "W", "W", "W", "W", "W", "W", "W", "W", "W", "W", "W", "W", "W", "W", "W", "W", "W", "W", "W", "W", "W", "W", "W", "W", "W"], "cell": [[8.96272, 0.0, 0.0], [4.48136, 7.761943, 0.0], [-2.24068, 1.293657, 22.683283]], "positions": [[3.375123, 1.955058, 17.490556], [5.61695, 3.247167, 18.728455], [7.858214, 4.541373, 19.459835], [3.377375, 1.953759, 20.382131], [5.617924, 3.247546, 21.328342], [7.858761, 4.541057, 22.235568], [1.136901, 0.6568, 0.443502], [3.385919, 1.948826, 1.356897], [5.618276, 3.250087, 2.298455], [1.137091, 0.638458, 3.194927], [3.398296, 1.94168, 3.956245], [5.616249, 3.286365, 5.224354], [5.612744, 3.250552, 16.243128], [3.372309, 4.544335, 15.490903], [3.372728, 1.956441, 14.591405], [5.612909, 3.249998, 13.639177], [3.370972, 4.543201, 12.748404], [3.372472, 1.956589, 11.845968], [5.612896, 3.25249, 10.900428], [1.13159, 0.659252, 10.005954], [3.380913, 1.951715, 9.10709], [5.612412, 3.252759, 8.161273], [1.130594, 0.641545, 7.278306], [3.390903, 1.945948, 6.503329], [5.615531, 5.836188, 17.491041], [7.858398, 7.129468, 18.728455], [10.09881, 8.422393, 19.464831], [5.619719, 5.833769, 20.378847], [7.858557, 7.128435, 21.328342], [10.101388, 8.420905, 22.231077], [3.380337, 4.542545, 0.443502], [5.618036, 5.834741, 1.365468], [7.856532, 7.126861, 2.298455], [3.396317, 4.551552, 3.194927], [5.618055, 5.834731, 3.981479], [7.824101, 7.110477, 5.224354], [7.853363, 7.131419, 16.243128], [5.612696, 8.4248, 15.490903], [5.612941, 5.837683, 14.591092], [7.853926, 7.131553, 13.639177], [5.61301, 8.426526, 12.748404], [5.613091, 5.837595, 11.848246], [7.851761, 7.130318, 10.900428], [3.375558, 4.545918, 10.005954], [5.61294, 5.837683, 9.098183], [7.851287, 7.130603, 8.161273], [3.390394, 4.555634, 7.278306], [5.612528, 5.837921, 6.478528], [-1.106294, 1.954826, 17.490831], [1.137254, 3.247093, 18.728275], [3.376948, 4.541201, 19.464601], [-1.103994, 1.955599, 20.37875], [1.136249, 3.247674, 21.328204], [3.377445, 4.543212, 22.231056], [5.617865, 0.660211, 0.453998], [7.849585, 1.948506, 1.356221], [10.099749, 3.247223, 2.261445], [5.616818, 0.660816, 3.245049], [7.838252, 1.94053, 3.954821], [10.094117, 3.250475, 5.22411], [1.131396, 3.250475, 16.242795], [7.853069, 4.544344, 15.490883], [7.853108, 1.956432, 14.591386], [1.131502, 3.250415, 13.641592], [7.855147, 4.543144, 12.748418], [7.85364, 1.956428, 11.845912], [1.131538, 3.250393, 10.896396], [5.612698, 0.663194, 9.994912], [7.844376, 1.951329, 9.107329], [1.130897, 3.250764, 8.201512], [5.61163, 0.663809, 7.227249], [7.832725, 1.945297, 6.503193], [1.134615, 5.836196, 17.490831], [3.377178, 7.128501, 18.728193], [5.61773, 8.422349, 19.464601], [1.135097, 5.833817, 20.37875], [3.377169, 7.128505, 21.326792], [5.616236, 8.420913, 22.231056], [7.855607, 4.542879, 0.443984], [10.099389, 5.845281, 1.356221], [12.342736, 7.126863, 2.297658], [7.840108, 4.551827, 3.196215], [10.100629, 5.859084, 3.954821], [12.370769, 7.110678, 5.223431], [3.37202, 7.131479, 16.243153], [10.094019, 8.425159, 15.490497], [10.094286, 5.838267, 14.591386], [3.371862, 7.13157, 13.639227], [10.09433, 8.424981, 12.745668], [10.094555, 5.837807, 11.845912], [3.374277, 7.130176, 10.900285], [7.849977, 4.546129, 10.006081], [10.094338, 5.84838, 9.107329], [3.373905, 7.13039, 8.1614], [7.834197, 4.555239, 7.278588], [10.093739, 5.861487, 6.503193]]}, "relaxed_by_dft_angstrom": {"symbols": ["W", "W", "W", "W", "W", "W", "W", "W", "W", "W", "W", "W", "W", "W", "W", "W", "W", "W", "W", "W", "W", "W", "W", "W", "W", "W", "W", "W", "W", "W", "W", "W", "W", "W", "W", "W", "W", "W", "W", "W", "W", "W", "W", "W", "W", "W", "W", "W", "W", "W", "W", "W", "W", "W", "W", "W", "W", "W", "W", "Te", "W", "W", "W", "W", "W", "W", "W", "W", "W", "W", "W", "W", "W", "W", "W", "W", "W", "W", "W", "W", "W", "W", "W", "W", "W", "W", "W", "W", "W", "W", "W", "W", "W", "W", "W", "W"], "cell": [[8.96272, 0.0, 0.0], [4.48136, 7.761943, 0.0], [-2.24068, 1.293657, 22.683283]], "positions": [[3.374472, 1.955434, 17.496807], [5.613447, 3.245327, 18.725402], [7.857695, 4.541673, 19.452353], [3.376497, 1.954265, 20.377533], [5.617009, 3.247967, 21.325436], [7.857855, 4.541581, 22.229298], [1.135821, 0.66039, 0.449243], [3.390216, 1.946345, 1.344405], [5.61717, 3.247501, 2.295442], [1.135774, 0.640804, 3.177226], [3.401919, 1.939588, 3.95221], [5.615563, 3.303892, 5.223203], [5.616156, 3.252663, 16.243155], [3.373419, 4.544038, 15.495472], [3.373293, 1.956115, 14.598315], [5.613281, 3.250568, 13.64017], [3.37085, 4.542198, 12.754427], [3.37273, 1.95644, 11.849028], [5.613454, 3.25175, 10.907521], [1.132123, 0.662095, 10.000795], [3.386738, 1.948353, 9.120285], [5.613431, 3.248623, 8.163301], [1.132368, 0.643501, 7.290385], [3.400096, 1.94064, 6.508199], [5.613821, 5.837174, 17.488483], [7.85824, 7.133422, 18.725402], [10.098801, 8.422398, 19.464994], [5.620599, 5.833261, 20.370987], [7.857735, 7.129017, 21.325436], [10.100707, 8.421298, 22.221838], [3.376688, 4.541685, 0.449243], [5.617142, 5.835257, 1.360158], [7.858219, 7.129111, 2.295442], [3.393627, 4.551519, 3.177226], [5.616785, 5.835463, 3.976631], [7.808579, 7.102307, 5.223203], [7.853241, 7.127408, 16.243155], [5.613509, 8.423987, 15.495472], [5.612638, 5.837857, 14.591045], [7.853618, 7.130945, 13.64017], [5.613818, 8.427132, 12.754427], [5.613225, 5.837519, 11.841605], [7.852681, 7.130204, 10.907521], [3.373362, 4.544036, 10.000795], [5.613253, 5.837502, 9.105238], [7.855378, 7.131788, 8.163301], [3.389588, 4.553121, 7.290385], [5.613957, 5.837096, 6.485147], [-1.106648, 1.953756, 17.49094], [1.139544, 3.245771, 18.723949], [3.376414, 4.542395, 19.463998], [-1.104673, 1.958181, 20.37143], [1.135852, 3.247902, 21.325007], [3.376558, 4.544047, 22.22175], [5.617111, 0.660647, 0.449999], [7.844027, 1.94635, 1.344266], [10.098607, 3.247882, 2.286587], [5.61688, 0.66078, 3.248871], [7.832058, 1.939455, 3.951608], [10.096711, 3.248977, 5.229559], [1.129231, 3.251725, 16.241399], [7.853499, 4.544096, 15.491962], [7.853201, 1.955273, 14.594932], [1.13222, 3.249999, 13.641535], [7.85591, 4.542704, 12.75342], [7.854012, 1.95634, 11.848444], [1.131998, 3.250127, 10.903067], [5.613463, 0.662752, 10.000589], [7.840446, 1.948137, 9.119828], [1.13223, 3.249993, 8.174863], [5.613968, 0.662461, 7.223068], [7.827563, 1.940843, 6.507621], [1.135365, 5.837037, 17.49094], [3.375954, 7.129207, 18.727466], [5.616429, 8.422215, 19.463998], [1.132521, 5.833114, 20.37143], [3.376437, 7.128928, 21.333024], [5.615071, 8.421265, 22.22175], [7.857554, 4.541755, 0.449468], [10.098477, 5.851172, 1.344266], [12.338844, 7.129109, 2.295383], [7.840453, 4.551628, 3.177251], [10.098464, 5.864985, 3.951608], [12.384865, 7.102539, 5.22337], [3.373575, 7.130581, 16.245233], [10.094767, 8.424728, 15.495388], [10.095336, 5.838765, 14.594932], [3.373132, 7.130837, 13.640997], [10.094174, 8.42507, 12.75284], [10.094817, 5.837529, 11.848444], [3.374072, 7.130294, 10.907974], [7.853595, 4.54404, 10.000408], [10.095139, 5.85338, 9.119828], [3.371642, 7.131697, 8.163195], [7.837818, 4.553149, 7.290822], [10.095015, 5.868183, 6.507621]]}}, {"cell": "Σ3(111) tilt boundary with one Te", "site": "in place of one W, 0.2 Å from site 2, 13 neighbours at 2.71–3.34 Å and the next at 3.81", "energy_from_the_grain_eV": -1.629, "k_mesh": [5, 5, 2], "energy_eV": -994714.123399703, "stress_GPa": [[2.4012, 0.0017, -0.0029], [0.0017, 2.4031, 0.0017], [-0.0029, 0.0017, -0.3629]], "total_site_moment_bohr_magnetons": 0.0, "start_made_by": "relaxation in the learned potential PET-OMat", "start_angstrom": {"symbols": ["W", "W", "W", "W", "W", "W", "W", "W", "W", "Te", "W", "W", "W", "W", "W", "W", "W", "W", "W", "W", "W", "W", "W", "W", "W", "W", "W", "W", "W", "W", "W", "W", "W", "W", "W", "W", "W", "W", "W", "W", "W", "W", "W", "W", "W", "W", "W", "W", "W", "W", "W", "W", "W", "W", "W", "W", "W", "W", "W", "W", "W", "W", "W", "W", "W", "W", "W", "W", "W", "W", "W", "W", "W", "W", "W", "W", "W", "W", "W", "W", "W", "W", "W", "W", "W", "W", "W", "W", "W", "W", "W", "W", "W", "W", "W", "W"], "cell": [[8.96272, 0.0, 0.0], [4.48136, 7.761943, 0.0], [-2.24068, 1.293657, 22.683283]], "positions": [[3.374925, 1.954595, 17.488262], [5.621282, 3.245553, 18.727063], [7.857318, 4.541004, 19.471465], [3.376351, 1.957728, 20.383483], [5.61478, 3.249307, 21.326024], [7.857769, 4.544834, 22.242933], [1.135766, 0.660638, 0.450488], [3.379664, 1.956662, 1.356383], [5.617051, 3.247995, 2.301473], [1.135151, 0.660993, 3.488936], [3.438698, 1.989965, 3.985743], [5.615835, 3.248697, 5.208241], [5.612828, 3.250434, 16.238492], [3.372896, 4.543658, 15.482906], [3.373119, 1.955938, 14.581986], [5.613734, 3.249911, 13.629788], [3.373357, 4.543392, 12.735696], [3.373179, 1.95599, 11.835666], [5.613822, 3.24986, 10.884684], [1.13244, 0.662558, 9.989448], [3.372875, 1.956129, 9.091623], [5.613577, 3.250002, 8.127171], [1.131978, 0.662823, 7.259403], [3.366413, 1.953169, 6.484519], [5.616105, 5.836434, 17.488262], [7.85745, 7.129129, 18.72942], [10.098766, 8.423305, 19.471465], [5.614106, 5.833631, 20.383483], [7.857294, 7.129218, 21.333097], [10.095674, 8.421, 22.242933], [3.379613, 4.53978, 0.441992], [5.616685, 5.831296, 1.356383], [7.89229, 7.109014, 2.302431], [3.374998, 4.542445, 3.226471], [5.61736, 5.76352, 3.985743], [7.901962, 7.10343, 5.248273], [7.854173, 7.131021, 16.240036], [5.613327, 8.424774, 15.48366], [5.614039, 5.837326, 14.581986], [7.854573, 7.13079, 13.630882], [5.613802, 8.4245, 12.737082], [5.614025, 5.837247, 11.835666], [7.855157, 7.130453, 10.886346], [3.374761, 4.542582, 9.985669], [5.613751, 5.837441, 9.091623], [7.856223, 7.129837, 8.141388], [3.378168, 4.540615, 7.242778], [5.613085, 5.844519, 6.484519], [-1.106269, 1.955076, 17.489406], [1.131004, 3.245513, 18.727311], [3.376024, 4.541852, 19.462574], [-1.105026, 1.95436, 20.404365], [1.137273, 3.249261, 21.326033], [3.376407, 4.54163, 22.250812], [5.617135, 0.664682, 0.441536], [7.853901, 1.95655, 1.356274], [10.098424, 3.287249, 2.303066], [5.616996, 0.65943, 3.225896], [7.795424, 1.990311, 3.986131], [10.09692, 3.302362, 5.249945], [1.132645, 3.250527, 16.238528], [7.853986, 4.543598, 15.483434], [7.854389, 1.956267, 14.581703], [1.132354, 3.250084, 13.630489], [7.85445, 4.543389, 12.735884], [7.854761, 1.956053, 11.835837], [1.132557, 3.250593, 10.886322], [5.613785, 0.664509, 9.9857], [7.854441, 1.956237, 9.091984], [1.13213, 3.252597, 8.141654], [5.613, 0.669913, 7.242683], [7.860792, 1.952571, 6.485364], [1.133911, 5.836338, 17.488345], [3.376177, 7.134267, 18.727311], [5.615763, 8.423367, 19.471654], [1.138539, 5.833665, 20.383575], [3.376066, 7.126964, 21.326033], [5.619645, 8.421126, 22.242996], [7.854309, 4.539579, 0.441536], [10.098256, 5.8354, 1.373226], [12.305103, 7.109329, 2.303066], [7.858787, 4.542325, 3.225896], [10.098204, 5.83543, 3.990485], [12.291262, 7.103075, 5.249945], [3.372655, 7.130339, 16.238528], [10.094853, 8.424894, 15.483434], [10.094855, 5.837363, 14.582294], [3.372894, 7.130813, 13.630489], [10.095266, 8.424597, 12.735884], [10.095324, 5.837091, 11.83636], [3.372554, 7.130383, 10.886322], [7.852783, 4.542566, 9.9857], [10.094933, 5.837318, 9.091416], [3.370606, 7.12975, 8.141654], [7.847709, 4.540543, 7.242683], [10.094124, 5.837785, 6.477991]]}, "relaxed_by_dft_angstrom": {"symbols": ["W", "W", "W", "W", "W", "W", "W", "W", "W", "Te", "W", "W", "W", "W", "W", "W", "W", "W", "W", "W", "W", "W", "W", "W", "W", "W", "W", "W", "W", "W", "W", "W", "W", "W", "W", "W", "W", "W", "W", "W", "W", "W", "W", "W", "W", "W", "W", "W", "W", "W", "W", "W", "W", "W", "W", "W", "W", "W", "W", "W", "W", "W", "W", "W", "W", "W", "W", "W", "W", "W", "W", "W", "W", "W", "W", "W", "W", "W", "W", "W", "W", "W", "W", "W", "W", "W", "W", "W", "W", "W", "W", "W", "W", "W", "W", "W"], "cell": [[8.96272, 0.0, 0.0], [4.48136, 7.761943, 0.0], [-2.24068, 1.293657, 22.683283]], "positions": [[3.374995, 1.953417, 17.485988], [5.625724, 3.242988, 18.719265], [7.857231, 4.543345, 19.475049], [3.375792, 1.961379, 20.374815], [5.612636, 3.250544, 21.323983], [7.857012, 4.548356, 22.229808], [1.134883, 0.661147, 0.443537], [3.369324, 1.951055, 1.354392], [5.616461, 3.248336, 2.299555], [1.134908, 0.661133, 3.479843], [3.439989, 1.992122, 3.988205], [5.615329, 3.248989, 5.162204], [5.609309, 3.252465, 16.234338], [3.373993, 4.543025, 15.48072], [3.37324, 1.954467, 14.584143], [5.613774, 3.249887, 13.627144], [3.374015, 4.543013, 12.740671], [3.372552, 1.955139, 11.837419], [5.613934, 3.249795, 10.889565], [1.132679, 0.66242, 9.991127], [3.374018, 1.95585, 9.100956], [5.614222, 3.249629, 8.10907], [1.132829, 0.662334, 7.286386], [3.350386, 1.942228, 6.484025], [5.61716, 5.836962, 17.485988], [7.856629, 7.129603, 18.72763], [10.096695, 8.422211, 19.475049], [5.610664, 5.83229, 20.374815], [7.856918, 7.129436, 21.334335], [10.092245, 8.419895, 22.229808], [3.382354, 4.538198, 0.444355], [5.616371, 5.843054, 1.354392], [7.904296, 7.102083, 2.296203], [3.373326, 4.543411, 3.211888], [5.616138, 5.761323, 3.988205], [7.90629, 7.100931, 5.26055], [7.855666, 7.130159, 16.239844], [5.612691, 8.425141, 15.486922], [5.615374, 5.837956, 14.584143], [7.855511, 7.130248, 13.6342], [5.613275, 8.424804, 12.742732], [5.614448, 5.838217, 11.837419], [7.856747, 7.129535, 10.895124], [3.379587, 4.539796, 9.986439], [5.614566, 5.836591, 9.100956], [7.855789, 7.130088, 8.152819], [3.378008, 4.540708, 7.251639], [5.614546, 5.863869, 6.484025], [-1.107341, 1.955696, 17.504956], [1.125412, 3.242504, 18.72057], [3.375242, 4.542304, 19.457406], [-1.105688, 1.954742, 20.39797], [1.138583, 3.250339, 21.324385], [3.375678, 4.542052, 22.24871], [5.616451, 0.66882, 0.444367], [7.863373, 1.95108, 1.354147], [10.09767, 3.302775, 2.296275], [5.616215, 0.658584, 3.211807], [7.792528, 1.991983, 3.987992], [10.096729, 3.307205, 5.260233], [1.13772, 3.25361, 16.235958], [7.854203, 4.541461, 15.485534], [7.854934, 1.955953, 14.588529], [1.132995, 3.25077, 13.630779], [7.854101, 4.542042, 12.7417], [7.855515, 1.955617, 11.837672], [1.132933, 3.252138, 10.894509], [5.61422, 0.669462, 9.986899], [7.854588, 1.956153, 9.10136], [1.132852, 3.250746, 8.152428], [5.6145, 0.667331, 7.251588], [7.87841, 1.942399, 6.483475], [1.131824, 5.837542, 17.483194], [3.375987, 7.140614, 18.72057], [5.617127, 8.42258, 19.475368], [1.140685, 5.832426, 20.374606], [3.375787, 7.12529, 21.324385], [5.621819, 8.419871, 22.230144], [7.850383, 4.538103, 0.444367], [10.097677, 5.835733, 1.364417], [12.29128, 7.102219, 2.296275], [7.859129, 4.543424, 3.211807], [10.097681, 5.835731, 4.00035], [12.286973, 7.100819, 5.260233], [3.372523, 7.124402, 16.235958], [10.096813, 8.425775, 15.485534], [10.094046, 5.837829, 14.58164], [3.37262, 7.129914, 13.630779], [10.096259, 8.425573, 12.7417], [10.095148, 5.837193, 11.835345], [3.371404, 7.129284, 10.894509], [7.848711, 4.539713, 9.986899], [10.095286, 5.837114, 9.097028], [3.37257, 7.13005, 8.152428], [7.850696, 4.540537, 7.251588], [10.095499, 5.836991, 6.483159]]}}, {"cell": "Σ3(111) tilt boundary with one Te", "site": "in place of one W, 0.0 Å from site 1, with like sites only 2.49 Å apart, 11 neighbours at 2.53–3.07 Å and the next at 4.19", "energy_from_the_grain_eV": -1.283, "k_mesh": [5, 5, 2], "energy_eV": -994713.7767184516, "stress_GPa": [[2.4453, 0.0009, -0.0021], [0.0009, 2.4463, 0.0012], [-0.0021, 0.0012, -0.3747]], "total_site_moment_bohr_magnetons": 0.0, "start_made_by": "relaxation in the learned potential PET-OMat", "start_angstrom": {"symbols": ["W", "Te", "W", "W", "W", "W", "W", "W", "W", "W", "W", "W", "W", "W", "W", "W", "W", "W", "W", "W", "W", "W", "W", "W", "W", "W", "W", "W", "W", "W", "W", "W", "W", "W", "W", "W", "W", "W", "W", "W", "W", "W", "W", "W", "W", "W", "W", "W", "W", "W", "W", "W", "W", "W", "W", "W", "W", "W", "W", "W", "W", "W", "W", "W", "W", "W", "W", "W", "W", "W", "W", "W", "W", "W", "W", "W", "W", "W", "W", "W", "W", "W", "W", "W", "W", "W", "W", "W", "W", "W", "W", "W", "W", "W", "W", "W"], "cell": [[8.96272, 0.0, 0.0], [4.48136, 7.761943, 0.0], [-2.24068, 1.293657, 22.683283]], "positions": [[3.314893, 1.919763, 17.431373], [5.61484, 3.249272, 18.751601], [7.907314, 4.573919, 19.505602], [3.362597, 1.949681, 20.39863], [5.613694, 3.249934, 21.387452], [7.85731, 4.544379, 22.257798], [1.135475, 0.660806, 0.484236], [3.373458, 1.952624, 1.383618], [5.614105, 3.249696, 2.334053], [1.131545, 0.663075, 3.246861], [3.373961, 1.955491, 3.98836], [5.615005, 3.249177, 5.226753], [5.615403, 3.248947, 16.221043], [3.377129, 4.541215, 15.480406], [3.376219, 1.955536, 14.564139], [5.61591, 3.248655, 13.617459], [3.374851, 4.54253, 12.727265], [3.376422, 1.955481, 11.82739], [5.615802, 3.248717, 10.874681], [1.134696, 0.661255, 9.978121], [3.374553, 1.954765, 9.083821], [5.615699, 3.248777, 8.133822], [1.134262, 0.661505, 7.231701], [3.374514, 1.955573, 6.476595], [5.616255, 5.905839, 17.431373], [7.861885, 7.126569, 18.741479], [10.095258, 8.36355, 19.505602], [5.614198, 5.849567, 20.39863], [7.846027, 7.135724, 21.359228], [10.095838, 8.421625, 22.257798], [3.373588, 4.543259, 0.476965], [5.617079, 5.83869, 1.383618], [7.855148, 7.130459, 2.333636], [3.373474, 4.543325, 3.247823], [5.614848, 5.836821, 3.98836], [7.856183, 7.129861, 5.227902], [7.849648, 7.133634, 16.240569], [5.615627, 8.423446, 15.464653], [5.615937, 5.834842, 14.564139], [7.857001, 7.129388, 13.623893], [5.616084, 8.423183, 12.721054], [5.616087, 5.834693, 11.82739], [7.857411, 7.129152, 10.878278], [3.374986, 4.542452, 9.978043], [5.615771, 5.83667, 9.083821], [7.856467, 7.129697, 8.133447], [3.37461, 4.542669, 7.231786], [5.615054, 5.836301, 6.476595], [-1.044991, 1.919698, 17.431249], [1.132917, 3.257484, 18.741638], [3.319994, 4.574202, 19.504867], [-1.097571, 1.950056, 20.398281], [1.132933, 3.239425, 21.35897], [3.371495, 4.544466, 22.257806], [5.612002, 0.660708, 0.484583], [7.854738, 1.956067, 1.387949], [10.096133, 3.249689, 2.334193], [5.615589, 0.663085, 3.247118], [7.855341, 1.955718, 3.995596], [10.097369, 3.249226, 5.227187], [1.134596, 3.241137, 16.240773], [7.854468, 4.541037, 15.480009], [7.855575, 1.955583, 14.563961], [1.134522, 3.249186, 13.624064], [7.857264, 4.542674, 12.727236], [7.85576, 1.955476, 11.827759], [1.13477, 3.2496, 10.878474], [5.615812, 0.660978, 9.978202], [7.857115, 1.954693, 9.085792], [1.134446, 3.248819, 8.133688], [5.61496, 0.661454, 7.232037], [7.855764, 1.955474, 6.480938], [1.134171, 5.836188, 17.472277], [3.366767, 7.126626, 18.741638], [5.614319, 8.424201, 19.476445], [1.132438, 5.837187, 20.412735], [3.382415, 7.13564, 21.35897], [5.614418, 8.424144, 22.239705], [7.855183, 4.546011, 0.484583], [10.092556, 5.838691, 1.383756], [12.336485, 7.130093, 2.334193], [7.854919, 4.541716, 3.247118], [10.09579, 5.836823, 3.988388], [12.337505, 7.129254, 5.227187], [3.381764, 7.133345, 16.240773], [10.097312, 8.425757, 15.480009], [10.097491, 5.835841, 14.580673], [3.374757, 7.129384, 13.624064], [10.097293, 8.422519, 12.727236], [10.097416, 5.835884, 11.828664], [3.374521, 7.128962, 10.878474], [7.856854, 4.542577, 9.978202], [10.097215, 5.836, 9.084459], [3.375036, 7.129634, 8.133688], [7.856015, 4.543076, 7.232037], [10.096523, 5.8364, 6.476692]]}, "relaxed_by_dft_angstrom": {"symbols": ["W", "Te", "W", "W", "W", "W", "W", "W", "W", "W", "W", "W", "W", "W", "W", "W", "W", "W", "W", "W", "W", "W", "W", "W", "W", "W", "W", "W", "W", "W", "W", "W", "W", "W", "W", "W", "W", "W", "W", "W", "W", "W", "W", "W", "W", "W", "W", "W", "W", "W", "W", "W", "W", "W", "W", "W", "W", "W", "W", "W", "W", "W", "W", "W", "W", "W", "W", "W", "W", "W", "W", "W", "W", "W", "W", "W", "W", "W", "W", "W", "W", "W", "W", "W", "W", "W", "W", "W", "W", "W", "W", "W", "W", "W", "W", "W"], "cell": [[8.96272, 0.0, 0.0], [4.48136, 7.761943, 0.0], [-2.24068, 1.293657, 22.683283]], "positions": [[3.327874, 1.928982, 17.434341], [5.614665, 3.249373, 18.76071], [7.906381, 4.572531, 19.528638], [3.363847, 1.94982, 20.394283], [5.614678, 3.249365, 21.411244], [7.86118, 4.54654, 22.262762], [1.135511, 0.660785, 0.490745], [3.373811, 1.951671, 1.384463], [5.613794, 3.249876, 2.340332], [1.130828, 0.663489, 3.239793], [3.373994, 1.954346, 3.98894], [5.614655, 3.249379, 5.233525], [5.615685, 3.248784, 16.234488], [3.366505, 4.547349, 15.46972], [3.377753, 1.956707, 14.558669], [5.615629, 3.248816, 13.611266], [3.374873, 4.542518, 12.725109], [3.376618, 1.956065, 11.824648], [5.615345, 3.248981, 10.87668], [1.134678, 0.661266, 9.975404], [3.374402, 1.954894, 9.080448], [5.616347, 3.248402, 8.128411], [1.134697, 0.661255, 7.224907], [3.374575, 1.955031, 6.474391], [5.614761, 5.889987, 17.434341], [7.870558, 7.121561, 18.734329], [10.095995, 8.365053, 19.528638], [5.614701, 5.848415, 20.394283], [7.843639, 7.137103, 21.362068], [10.095902, 8.417193, 22.262762], [3.373803, 4.543135, 0.487122], [5.618081, 5.83886, 1.384463], [7.855023, 7.13053, 2.332026], [3.373957, 4.543046, 3.246527], [5.615856, 5.837364, 3.98894], [7.856159, 7.129875, 5.228153], [7.850326, 7.133242, 16.235167], [5.615657, 8.423429, 15.452399], [5.61569, 5.832928, 14.558669], [7.856313, 7.129786, 13.616531], [5.615639, 8.423439, 12.720751], [5.615679, 5.834233, 11.824648], [7.856828, 7.129488, 10.877309], [3.375342, 4.542246, 9.974387], [5.615586, 5.836737, 9.080448], [7.856064, 7.129929, 8.128772], [3.375061, 4.542409, 7.227081], [5.615553, 5.836519, 6.474391], [-1.060918, 1.928894, 17.433732], [1.13341, 3.267158, 18.734659], [3.323055, 4.572434, 19.528971], [-1.097101, 1.949784, 20.394024], [1.133262, 3.23605, 21.362238], [3.367962, 4.546507, 22.262583], [5.612251, 0.660809, 0.490797], [7.855327, 1.955726, 1.389842], [10.096392, 3.249714, 2.340677], [5.616946, 0.663694, 3.239478], [7.854954, 1.955942, 3.997595], [10.096549, 3.249777, 5.232585], [1.134172, 3.241942, 16.235543], [7.86465, 4.547538, 15.469693], [7.853526, 1.956766, 14.55884], [1.134167, 3.248818, 13.616577], [7.856397, 4.542494, 12.724699], [7.854759, 1.956054, 11.825041], [1.134646, 3.249485, 10.877322], [5.61543, 0.661626, 9.974294], [7.857038, 1.954739, 9.084326], [1.133838, 3.248038, 8.129926], [5.615362, 0.661212, 7.227094], [7.856782, 1.954886, 6.479905], [1.133685, 5.836468, 17.506718], [3.358635, 7.121361, 18.734659], [5.614516, 8.424087, 19.465623], [1.13321, 5.836742, 20.431814], [3.385501, 7.137043, 21.362238], [5.614619, 8.424028, 22.233348], [7.85522, 4.545745, 0.490797], [10.092395, 5.838783, 1.384776], [12.336593, 7.129857, 2.340677], [7.855069, 4.540237, 3.239478], [10.09446, 5.837591, 3.988947], [12.336617, 7.129689, 5.232585], [3.380854, 7.133309, 16.235543], [10.096773, 8.41369, 15.469693], [10.096878, 5.836195, 14.573467], [3.374897, 7.129876, 13.616577], [10.097015, 8.423359, 12.724699], [10.097075, 5.836081, 11.826448], [3.374558, 7.129127, 10.877322], [7.856102, 4.542584, 9.974294], [10.097253, 5.835979, 9.082671], [3.375408, 7.130551, 8.129926], [7.856427, 4.54285, 7.227094], [10.097173, 5.836024, 6.475246]]}}, {"cell": "clean Σ5(310) tilt boundary", "k_mesh": [4, 3, 2], "energy_eV": -1122879.6833611936, "stress_GPa": [[5.3505, -0.0, -0.0], [-0.0, 3.3657, -0.0], [-0.0, -0.0, 0.2856]], "total_site_moment_bohr_magnetons": 0.0, "start_made_by": "relaxation in the learned potential PET-OMat", "start_angstrom": {"symbols": ["W", "W", "W", "W", "W", "W", "W", "W", "W", "W", "W", "W", "W", "W", "W", "W", "W", "W", "W", "W", "W", "W", "W", "W", "W", "W", "W", "W", "W", "W", "W", "W", "W", "W", "W", "W", "W", "W", "W", "W", "W", "W", "W", "W", "W", "W", "W", "W", "W", "W", "W", "W", "W", "W", "W", "W", "W", "W", "W", "W", "W", "W", "W", "W", "W", "W", "W", "W", "W", "W", "W", "W", "W", "W", "W", "W", "W", "W", "W", "W", "W", "W", "W", "W", "W", "W", "W", "W", "W", "W", "W", "W", "W", "W", "W", "W", "W", "W", "W", "W", "W", "W", "W", "W", "W", "W", "W", "W"], "cell": [[9.5064, 0.0, 0.0], [0.0, 10.020625, -0.0], [0.0, 0.0, 18.675206]], "positions": [[2.373036, 4.049415, 14.532093], [3.667235, 2.016267, 15.774028], [3.725442, 5.015273, 16.673245], [2.123932, 3.023642, 17.701114], [0.545757, 0.999343, 0.038928], [3.714557, 4.023416, 1.012449], [2.123932, 1.999118, 2.02547], [2.141042, 5.017799, 3.053339], [3.667235, 3.006492, 3.952556], [1.078836, 2.016267, 13.290159], [2.605029, 0.00496, 12.390942], [2.622139, 3.023642, 11.363073], [1.031514, 0.999343, 10.350052], [8.953514, 9.033728, 9.376531], [2.622139, 1.999118, 8.363511], [1.020629, 0.007487, 7.335642], [1.078836, 3.006492, 6.436425], [2.373036, 0.973344, 5.19449], [3.957436, 9.059728, 14.532093], [5.251635, 7.02658, 15.774028], [5.309842, 0.00496, 16.673245], [3.708332, 8.033954, 17.701114], [2.130157, 6.009656, 0.038928], [5.298957, 9.033728, 1.012449], [3.708332, 7.00943, 2.02547], [3.725442, 0.007487, 3.053339], [5.251635, 8.016805, 3.952556], [2.663236, 7.02658, 13.290159], [4.189429, 5.015273, 12.390942], [4.206539, 8.033954, 11.363073], [2.615914, 6.009656, 10.350052], [1.031514, 4.023416, 9.376531], [4.206539, 7.00943, 8.363511], [2.605029, 5.017799, 7.335642], [2.663236, 8.016805, 6.436425], [3.957436, 5.983657, 5.19449], [5.541836, 4.049415, 14.532093], [6.836035, 2.016267, 15.774028], [6.894242, 5.015273, 16.673245], [5.292732, 3.023642, 17.701114], [3.714557, 0.999343, 0.038928], [6.883357, 4.023416, 1.012449], [5.292732, 1.999118, 2.02547], [5.309842, 5.017799, 3.053339], [6.836035, 3.006492, 3.952556], [4.247636, 2.016267, 13.290159], [5.773829, 0.00496, 12.390942], [5.790939, 3.023642, 11.363073], [4.200314, 0.999343, 10.350052], [2.615914, 9.033728, 9.376531], [5.790939, 1.999118, 8.363511], [4.189429, 0.007487, 7.335642], [4.247636, 3.006492, 6.436425], [5.541836, 0.973344, 5.19449], [7.126236, 9.059728, 14.532093], [8.420435, 7.02658, 15.774028], [8.478642, 0.00496, 16.673245], [6.877132, 8.033954, 17.701114], [5.298957, 6.009656, 0.038928], [8.467757, 9.033728, 1.012449], [6.877132, 7.00943, 2.02547], [6.894242, 0.007487, 3.053339], [8.420435, 8.016805, 3.952556], [5.832036, 7.02658, 13.290159], [7.358229, 5.015273, 12.390942], [7.375339, 8.033954, 11.363073], [5.784714, 6.009656, 10.350052], [4.200314, 4.023416, 9.376531], [7.375339, 7.00943, 8.363511], [5.773829, 5.017799, 7.335642], [5.832036, 8.016805, 6.436425], [7.126236, 5.983657, 5.19449], [8.710636, 4.049415, 14.532093], [0.498435, 2.016267, 15.774028], [0.556642, 5.015273, 16.673245], [8.461532, 3.023642, 17.701114], [6.883357, 0.999343, 0.038928], [0.545757, 4.023416, 1.012449], [8.461532, 1.999118, 2.02547], [8.478642, 5.017799, 3.053339], [0.498435, 3.006492, 3.952556], [7.416436, 2.016267, 13.290159], [8.942629, 0.00496, 12.390942], [8.959739, 3.023642, 11.363073], [7.369114, 0.999343, 10.350052], [5.784714, 9.033728, 9.376531], [8.959739, 1.999118, 8.363511], [7.358229, 0.007487, 7.335642], [7.416436, 3.006492, 6.436425], [8.710636, 0.973344, 5.19449], [0.788636, 9.059728, 14.532093], [2.082835, 7.02658, 15.774028], [2.141042, 0.00496, 16.673245], [0.539532, 8.033954, 17.701114], [8.467757, 6.009656, 0.038928], [2.130157, 9.033728, 1.012449], [0.539532, 7.00943, 2.02547], [0.556642, 0.007487, 3.053339], [2.082835, 8.016805, 3.952556], [9.000836, 7.02658, 13.290159], [1.020629, 5.015273, 12.390942], [1.037739, 8.033954, 11.363073], [8.953514, 6.009656, 10.350052], [7.369114, 4.023416, 9.376531], [1.037739, 7.00943, 8.363511], [8.942629, 5.017799, 7.335642], [9.000836, 8.016805, 6.436425], [0.788636, 5.983657, 5.19449]]}, "relaxed_by_dft_angstrom": {"symbols": ["W", "W", "W", "W", "W", "W", "W", "W", "W", "W", "W", "W", "W", "W", "W", "W", "W", "W", "W", "W", "W", "W", "W", "W", "W", "W", "W", "W", "W", "W", "W", "W", "W", "W", "W", "W", "W", "W", "W", "W", "W", "W", "W", "W", "W", "W", "W", "W", "W", "W", "W", "W", "W", "W", "W", "W", "W", "W", "W", "W", "W", "W", "W", "W", "W", "W", "W", "W", "W", "W", "W", "W", "W", "W", "W", "W", "W", "W", "W", "W", "W", "W", "W", "W", "W", "W", "W", "W", "W", "W", "W", "W", "W", "W", "W", "W", "W", "W", "W", "W", "W", "W", "W", "W", "W", "W", "W", "W"], "cell": [[9.5064, 0.0, 0.0], [0.0, 10.020625, 0.0], [0.0, 0.0, 18.675206]], "positions": [[2.373036, 4.037517, 14.532093], [3.594431, 2.003115, 15.765223], [3.662428, 5.007804, 16.67887], [2.076861, 3.022158, 17.704202], [0.490946, 1.002311, 0.036377], [3.659746, 4.020448, 1.015001], [2.076861, 2.000601, 2.022382], [2.078028, 5.025268, 3.047714], [3.594431, 3.019645, 3.961361], [1.15164, 2.003115, 13.298964], [2.668043, -0.002508, 12.385317], [2.66921, 3.022158, 11.359985], [1.086325, 1.002311, 10.352604], [9.008325, 9.030761, 9.37398], [2.66921, 2.000601, 8.366599], [1.083643, 0.014955, 7.341267], [1.15164, 3.019645, 6.42762], [2.373036, 0.985242, 5.19449], [3.957436, 9.047829, 14.532093], [5.178831, 7.013427, 15.765223], [5.246828, -0.002508, 16.67887], [3.661261, 8.032471, 17.704202], [2.075346, 6.012623, 0.036377], [5.244146, 9.030761, 1.015001], [3.661261, 7.010914, 2.022382], [3.662428, 0.014955, 3.047714], [5.178831, 8.029957, 3.961361], [2.73604, 7.013427, 13.298964], [4.252443, 5.007804, 12.385317], [4.25361, 8.032471, 11.359985], [2.670725, 6.012623, 10.352604], [1.086325, 4.020448, 9.37398], [4.25361, 7.010914, 8.366599], [2.668043, 5.025268, 7.341267], [2.73604, 8.029957, 6.42762], [3.957436, 5.995555, 5.19449], [5.541836, 4.037517, 14.532093], [6.763231, 2.003115, 15.765223], [6.831228, 5.007804, 16.67887], [5.245661, 3.022158, 17.704202], [3.659746, 1.002311, 0.036377], [6.828546, 4.020448, 1.015001], [5.245661, 2.000601, 2.022382], [5.246828, 5.025268, 3.047714], [6.763231, 3.019645, 3.961361], [4.32044, 2.003115, 13.298964], [5.836843, -0.002508, 12.385317], [5.83801, 3.022158, 11.359985], [4.255125, 1.002311, 10.352604], [2.670725, 9.030761, 9.37398], [5.83801, 2.000601, 8.366599], [4.252443, 0.014955, 7.341267], [4.32044, 3.019645, 6.42762], [5.541836, 0.985242, 5.19449], [7.126236, 9.047829, 14.532093], [8.347631, 7.013427, 15.765223], [8.415628, -0.002508, 16.67887], [6.830061, 8.032471, 17.704202], [5.244146, 6.012623, 0.036377], [8.412946, 9.030761, 1.015001], [6.830061, 7.010914, 2.022382], [6.831228, 0.014955, 3.047714], [8.347631, 8.029957, 3.961361], [5.90484, 7.013427, 13.298964], [7.421243, 5.007804, 12.385317], [7.42241, 8.032471, 11.359985], [5.839525, 6.012623, 10.352604], [4.255125, 4.020448, 9.37398], [7.42241, 7.010914, 8.366599], [5.836843, 5.025268, 7.341267], [5.90484, 8.029957, 6.42762], [7.126236, 5.995555, 5.19449], [8.710636, 4.037517, 14.532093], [0.425631, 2.003115, 15.765223], [0.493628, 5.007804, 16.67887], [8.414461, 3.022158, 17.704202], [6.828546, 1.002311, 0.036377], [0.490946, 4.020448, 1.015001], [8.414461, 2.000601, 2.022382], [8.415628, 5.025268, 3.047714], [0.425631, 3.019645, 3.961361], [7.48924, 2.003115, 13.298964], [9.005643, -0.002508, 12.385317], [9.00681, 3.022158, 11.359985], [7.423925, 1.002311, 10.352604], [5.839525, 9.030761, 9.37398], [9.00681, 2.000601, 8.366599], [7.421243, 0.014955, 7.341267], [7.48924, 3.019645, 6.42762], [8.710636, 0.985242, 5.19449], [0.788636, 9.047829, 14.532093], [2.010031, 7.013427, 15.765223], [2.078028, -0.002508, 16.67887], [0.492461, 8.032471, 17.704202], [8.412946, 6.012623, 0.036377], [2.075346, 9.030761, 1.015001], [0.492461, 7.010914, 2.022382], [0.493628, 0.014955, 3.047714], [2.010031, 8.029957, 3.961361], [9.07364, 7.013427, 13.298964], [1.083643, 5.007804, 12.385317], [1.08481, 8.032471, 11.359985], [9.008325, 6.012623, 10.352604], [7.423925, 4.020448, 9.37398], [1.08481, 7.010914, 8.366599], [9.005643, 5.025268, 7.341267], [9.07364, 8.029957, 6.42762], [0.788636, 5.995555, 5.19449]]}}, {"cell": "Σ5(310) tilt boundary with one Te", "site": "in place of one W, 0.2 Å from site 2, 14 neighbours at 2.68–3.53 Å and the next at 4.07", "energy_from_the_grain_eV": -1.735, "k_mesh": [4, 3, 2], "energy_eV": -1119475.876978858, "stress_GPa": [[4.8806, 0.0012, -0.327], [0.0012, 2.7492, -0.0566], [-0.327, -0.0566, -0.838]], "total_site_moment_bohr_magnetons": 0.0, "start_made_by": "relaxation in the learned potential PET-OMat", "start_angstrom": {"symbols": ["W", "W", "W", "W", "W", "W", "W", "W", "W", "W", "W", "W", "W", "W", "W", "W", "W", "W", "W", "W", "W", "W", "W", "W", "W", "W", "W", "W", "W", "W", "W", "W", "W", "W", "W", "W", "W", "W", "W", "W", "W", "W", "W", "W", "W", "W", "W", "W", "W", "W", "W", "W", "W", "W", "W", "W", "W", "W", "W", "W", "W", "W", "W", "W", "W", "W", "W", "W", "W", "W", "W", "Te", "W", "W", "W", "W", "W", "W", "W", "W", "W", "W", "W", "W", "W", "W", "W", "W", "W", "W", "W", "W", "W", "W", "W", "W", "W", "W", "W", "W", "W", "W", "W", "W", "W", "W", "W", "W"], "cell": [[9.5064, 0.0, 0.0], [0.0, 10.020625, 0.0], [0.0, 0.0, 18.675206]], "positions": [[2.374778, 4.042442, 14.538864], [3.58106, 2.005707, 15.766037], [3.646517, 5.010671, 16.677082], [2.05861, 3.022858, 17.698657], [0.47283, 1.00631, 0.042538], [3.632042, 4.018916, 1.007225], [2.051017, 2.011292, 2.028529], [2.049585, 5.03118, 3.044069], [3.577885, 3.024228, 3.968714], [1.168245, 2.004971, 13.308802], [2.685561, 0.002346, 12.392001], [2.691269, 3.024282, 11.377447], [1.113432, 1.008897, 10.363867], [9.040671, 9.04234, 9.396766], [2.697155, 2.012552, 8.373939], [1.109096, 0.016832, 7.35185], [1.171113, 3.024955, 6.432542], [2.375499, 0.99011, 5.201684], [3.958644, 9.057627, 14.537737], [5.162355, 7.020014, 15.762439], [5.233018, 0.001786, 16.680616], [3.639421, 8.03947, 17.70076], [2.049875, 6.017845, 0.03618], [5.215782, 9.040544, 1.004722], [3.624959, 7.018697, 2.010178], [3.639518, 0.016761, 3.05082], [5.122026, 8.058334, 3.947205], [2.7559, 7.01832, 13.309521], [4.268692, 5.01203, 12.396783], [4.277265, 8.03875, 11.36901], [2.6997, 6.018703, 10.365011], [1.114171, 4.022316, 9.38922], [4.291555, 7.022173, 8.372888], [2.702748, 5.031701, 7.359062], [2.767851, 8.033229, 6.431636], [3.924981, 5.987565, 5.168605], [5.54296, 4.039473, 14.53708], [6.751603, 2.005299, 15.766207], [6.818465, 5.011794, 16.67447], [5.227565, 3.02372, 17.701288], [3.635843, 1.007163, 0.03763], [6.807424, 4.023231, 0.995918], [5.223045, 1.994791, 2.017565], [5.184823, 5.018995, 2.974374], [6.739718, 2.986738, 3.946541], [4.336009, 2.004383, 13.30641], [5.852796, 0.002826, 12.391608], [5.858924, 3.026099, 11.370931], [4.277284, 1.00795, 10.359152], [2.700357, 9.036881, 9.380739], [5.862606, 1.998754, 8.376339], [4.28106, 0.015104, 7.340993], [4.349443, 3.036, 6.43332], [5.538795, 0.988543, 5.198046], [7.128186, 9.058357, 14.539072], [8.333383, 7.020872, 15.764867], [8.403217, 0.000894, 16.685636], [6.811592, 8.037568, 17.704491], [5.214436, 6.01711, 0.010904], [8.393195, 9.034493, 1.019028], [6.781692, 7.033529, 1.980398], [6.813471, 0.01277, 3.050838], [8.292265, 8.015395, 3.97466], [5.922646, 7.019786, 13.310482], [7.437833, 5.013478, 12.401604], [7.445554, 8.039058, 11.372118], [5.863068, 6.020325, 10.381281], [4.276581, 4.022541, 9.392275], [7.476123, 7.034811, 8.416587], [5.875259, 5.036678, 7.430014], [5.958602, 8.031124, 6.43404], [7.053209, 5.798903, 5.161761], [8.713271, 4.039739, 14.540693], [0.413058, 2.005138, 15.768296], [0.480992, 5.010539, 16.67984], [8.398804, 3.024267, 17.705073], [6.810284, 1.004972, 0.035848], [0.472464, 4.021623, 1.011071], [8.394398, 1.994071, 2.024443], [8.384357, 5.034806, 2.974619], [0.395093, 3.038684, 3.970375], [7.504402, 2.004747, 13.30846], [9.022948, 0.003399, 12.396015], [9.029586, 3.025443, 11.374087], [7.446333, 1.00719, 10.36524], [5.863913, 9.037552, 9.384757], [9.031437, 1.997051, 8.381121], [7.443119, 0.016556, 7.35289], [7.516645, 2.999596, 6.447547], [8.718969, 0.989407, 5.204005], [0.791032, 9.057444, 14.54046], [1.993483, 7.019562, 15.765769], [2.063815, 0.000914, 16.684537], [0.473512, 8.037592, 17.708065], [8.394157, 6.019242, 0.01942], [2.049207, 9.035662, 1.021164], [0.458584, 7.019699, 2.030689], [0.467348, 0.01339, 3.063977], [1.980335, 8.032791, 3.97018], [9.093631, 7.018666, 13.312616], [1.103143, 5.011924, 12.39847], [1.111125, 8.040557, 11.376052], [9.041097, 6.019314, 10.388713], [7.450565, 4.025554, 9.403724], [1.123956, 7.019146, 8.390433], [9.071285, 5.023158, 7.418173], [9.135313, 8.055519, 6.453], [0.828411, 5.995389, 5.236387]]}, "relaxed_by_dft_angstrom": {"symbols": ["W", "W", "W", "W", "W", "W", "W", "W", "W", "W", "W", "W", "W", "W", "W", "W", "W", "W", "W", "W", "W", "W", "W", "W", "W", "W", "W", "W", "W", "W", "W", "W", "W", "W", "W", "W", "W", "W", "W", "W", "W", "W", "W", "W", "W", "W", "W", "W", "W", "W", "W", "W", "W", "W", "W", "W", "W", "W", "W", "W", "W", "W", "W", "W", "W", "W", "W", "W", "W", "W", "W", "Te", "W", "W", "W", "W", "W", "W", "W", "W", "W", "W", "W", "W", "W", "W", "W", "W", "W", "W", "W", "W", "W", "W", "W", "W", "W", "W", "W", "W", "W", "W", "W", "W", "W", "W", "W", "W"], "cell": [[9.5064, 0.0, 0.0], [0.0, 10.020625, 0.0], [0.0, 0.0, 18.675206]], "positions": [[2.374487, 4.044614, 14.538077], [3.582733, 2.004358, 15.767119], [3.648333, 5.009947, 16.679202], [2.061262, 3.022168, 17.698995], [0.477247, 1.003869, 0.042607], [3.639901, 4.022972, 1.009667], [2.05848, 2.009692, 2.029236], [2.065609, 5.031273, 3.045274], [3.600154, 3.020281, 3.973535], [1.165801, 2.006025, 13.308686], [2.68546, 0.002337, 12.391444], [2.687926, 3.024763, 11.376565], [1.10791, 1.011256, 10.359257], [9.034415, 9.047815, 9.395715], [2.691301, 2.013202, 8.372091], [1.097359, 0.016143, 7.348171], [1.151181, 3.024716, 6.429208], [2.374629, 0.988968, 5.201223], [3.959974, 9.058199, 14.534833], [5.161879, 7.019932, 15.762456], [5.234022, -0.00028, 16.683255], [3.641783, 8.03864, 17.699927], [2.054256, 6.01872, 0.032329], [5.222767, 9.044453, 1.005929], [3.625892, 7.02375, 2.004922], [3.652477, 0.013397, 3.053548], [5.129759, 8.050733, 3.952761], [2.756049, 7.021585, 13.311507], [4.266975, 5.012278, 12.399847], [4.273817, 8.038216, 11.369102], [2.694712, 6.021172, 10.369311], [1.104529, 4.027545, 9.385407], [4.289517, 7.018189, 8.370004], [2.691445, 5.035531, 7.357494], [2.764279, 8.038272, 6.434639], [3.899167, 5.984477, 5.159001], [5.544248, 4.038627, 14.535485], [6.751441, 2.002431, 15.76576], [6.820335, 5.011614, 16.672087], [5.230614, 3.022824, 17.699059], [3.641474, 1.007536, 0.041712], [6.816681, 4.020467, 0.993121], [5.232055, 1.996173, 2.018317], [5.205779, 5.025261, 2.980981], [6.760708, 2.97528, 3.940465], [4.332858, 2.006154, 13.307148], [5.85209, 0.003604, 12.391744], [5.857215, 3.02677, 11.374924], [4.273245, 1.007139, 10.359478], [2.695213, 9.039286, 9.380655], [5.855633, 2.003576, 8.376835], [4.274858, 0.015412, 7.340725], [4.329855, 3.037641, 6.44311], [5.530503, 1.003832, 5.193812], [7.128763, 9.056839, 14.538862], [8.332603, 7.021003, 15.766181], [8.404426, 0.000538, 16.68645], [6.813889, 8.037573, 17.702116], [5.220509, 6.017827, 0.011781], [8.398605, 9.036686, 1.019526], [6.780578, 7.032507, 1.982402], [6.826723, 0.004961, 3.057662], [8.310841, 8.000247, 3.969782], [5.923762, 7.02294, 13.310926], [7.436666, 5.013836, 12.405458], [7.442862, 8.040801, 11.375345], [5.857227, 6.021613, 10.384507], [4.266989, 4.021446, 9.401612], [7.480621, 7.035796, 8.414628], [5.870813, 5.031522, 7.442552], [5.940858, 8.022259, 6.445221], [7.013897, 5.803115, 5.142669], [8.712591, 4.038888, 14.540661], [0.41579, 2.003704, 15.76841], [0.483365, 5.009863, 16.677917], [8.400449, 3.02346, 17.701102], [6.815354, 1.006001, 0.03743], [0.481753, 4.01874, 1.004178], [8.40336, 1.996714, 2.02379], [8.394959, 5.024137, 2.968876], [0.420174, 3.037005, 3.962856], [7.504916, 2.004433, 13.310015], [9.022543, 0.00212, 12.393286], [9.025928, 3.026014, 11.375347], [7.441635, 1.00972, 10.363539], [5.859051, 9.040811, 9.385115], [9.022875, 1.999778, 8.378303], [7.431121, 0.011842, 7.343933], [7.498631, 2.997087, 6.450001], [8.72544, 1.003471, 5.207272], [0.789905, 9.059258, 14.541928], [1.993358, 7.020448, 15.765057], [2.064504, 3.3e-05, 16.686056], [0.476363, 8.035494, 17.708512], [8.400025, 6.017819, 0.017974], [2.054354, 9.035735, 1.022478], [0.461261, 7.013138, 2.0349], [0.47499, 0.009753, 3.065114], [1.986498, 8.03495, 3.970558], [9.094617, 7.02156, 13.314128], [1.101725, 5.01155, 12.396759], [1.108412, 8.041308, 11.3766], [9.034873, 6.022334, 10.388911], [7.442456, 4.02505, 9.407043], [1.124613, 7.025092, 8.395081], [9.053615, 5.033595, 7.410087], [9.130624, 8.045571, 6.445602], [0.848879, 5.991666, 5.24362]]}}, {"cell": "Σ5(310) tilt boundary with one Te", "site": "in place of one W, 0.1 Å from site 1, with like sites only 2.57 Å apart, 13 neighbours at 2.60–3.59 Å and the next at 4.04", "energy_from_the_grain_eV": -1.667, "k_mesh": [4, 3, 2], "energy_eV": -1119475.8163107112, "stress_GPa": [[4.716, 0.0365, -0.3249], [0.0365, 2.9207, 0.318], [-0.3249, 0.318, -0.578]], "total_site_moment_bohr_magnetons": 0.0, "start_made_by": "relaxation in the learned potential PET-OMat", "start_angstrom": {"symbols": ["W", "W", "W", "W", "W", "W", "W", "W", "W", "W", "W", "W", "W", "W", "W", "W", "W", "W", "W", "W", "W", "W", "W", "W", "W", "W", "W", "W", "W", "W", "W", "W", "W", "W", "W", "W", "W", "W", "W", "W", "W", "W", "W", "W", "W", "W", "W", "W", "W", "W", "W", "W", "W", "W", "W", "W", "W", "W", "W", "W", "W", "W", "W", "W", "W", "W", "W", "W", "W", "W", "W", "W", "W", "W", "W", "W", "W", "W", "W", "W", "W", "W", "W", "W", "W", "W", "W", "W", "W", "W", "W", "Te", "W", "W", "W", "W", "W", "W", "W", "W", "W", "W", "W", "W", "W", "W", "W", "W"], "cell": [[9.5064, 0.0, 0.0], [0.0, 10.020625, 0.0], [0.0, 0.0, 18.675206]], "positions": [[2.376962, 3.989647, 14.53961], [3.628193, 1.983562, 15.778049], [3.723787, 4.943325, 16.735646], [2.098963, 2.99456, 17.722178], [0.510681, 0.98789, 0.045748], [3.683978, 3.994555, 1.042164], [2.09309, 1.984268, 2.034717], [2.091259, 5.017528, 3.052709], [3.607607, 3.01201, 3.970456], [1.126295, 2.021251, 13.294277], [2.647079, 0.030647, 12.36443], [2.648567, 3.047949, 11.355776], [1.067722, 1.019281, 10.34755], [8.987788, 9.046922, 9.366806], [2.655853, 2.013693, 8.367371], [1.070187, 0.0239, 7.341241], [1.140959, 3.026938, 6.434719], [2.375249, 0.987378, 5.202728], [4.015292, 9.165389, 14.476039], [5.24386, 7.002853, 15.800616], [5.273698, -0.015509, 16.70088], [3.697834, 8.019098, 17.749143], [2.100269, 5.984692, 0.07399], [5.265486, 9.015314, 1.031091], [3.680832, 6.996505, 2.047047], [3.674249, 0.004955, 3.060027], [5.194382, 8.024716, 3.966844], [2.673466, 7.057563, 13.224577], [4.219975, 5.040882, 12.398799], [4.230624, 8.052525, 11.352492], [2.650787, 6.027068, 10.342871], [1.068217, 4.035025, 9.378885], [4.239421, 7.022457, 8.369826], [2.655185, 5.033308, 7.343825], [2.72625, 8.03675, 6.432428], [3.959737, 5.997985, 5.204909], [5.543744, 4.051893, 14.538016], [6.785931, 1.9978, 15.774809], [6.854333, 4.989697, 16.697326], [5.275005, 3.002592, 17.723652], [3.6805, 0.988206, 0.051744], [6.850291, 4.003491, 1.030093], [5.264076, 1.983758, 2.035005], [5.26123, 5.015002, 3.067106], [6.778714, 3.013209, 3.967823], [4.290713, 2.025839, 13.296305], [5.815875, 0.022546, 12.387777], [5.818057, 3.043407, 11.364201], [4.239651, 1.020218, 10.350411], [2.65468, 9.046353, 9.367032], [5.824139, 2.014826, 8.369525], [4.240228, 0.024925, 7.342701], [4.310568, 3.029161, 6.435538], [5.544467, 0.989921, 5.202959], [7.129186, 9.071865, 14.528824], [8.31998, 7.001745, 15.756121], [8.44035, -0.017946, 16.685337], [6.854879, 8.017185, 17.720061], [5.267445, 5.99316, 0.062755], [8.433719, 9.015424, 1.023777], [6.848151, 6.998401, 2.032643], [6.845285, 0.007288, 3.068106], [8.36222, 8.023013, 3.964531], [5.867944, 7.039068, 13.305014], [7.392864, 5.030655, 12.400432], [7.397372, 8.051511, 11.356024], [5.81868, 6.028316, 10.359504], [4.23766, 4.036589, 9.380652], [7.406188, 7.021596, 8.368753], [5.824655, 5.034969, 7.348467], [5.89476, 8.03667, 6.433044], [7.128217, 5.996769, 5.204268], [8.719192, 4.054255, 14.540939], [0.445287, 1.990852, 15.77173], [0.501166, 4.963985, 16.730088], [8.433496, 3.002656, 17.71923], [6.851445, 0.975787, 0.051312], [0.506325, 3.995632, 1.038485], [8.431475, 1.984179, 2.033026], [8.429851, 5.015357, 3.063479], [0.440013, 3.011297, 3.969059], [7.468545, 2.026453, 13.299479], [8.982489, 0.019682, 12.373228], [8.984052, 3.041157, 11.361004], [7.403399, 1.022084, 10.34778], [5.824538, 9.04849, 9.369632], [8.991795, 2.014098, 8.367824], [7.408296, 0.023964, 7.343751], [7.47881, 3.027462, 6.434579], [8.713113, 0.986643, 5.200972], [0.78194, 9.165082, 14.468657], [2.067062, 6.971778, 15.7416], [2.104982, -0.004764, 16.680464], [0.507145, 8.011707, 17.715101], [8.437045, 5.997023, 0.052414], [2.091583, 9.012, 1.02548], [0.506108, 6.997725, 2.040545], [0.50624, 0.005155, 3.057173], [2.022855, 8.022811, 3.967717], [9.020254, 7.048927, 13.277569], [1.052534, 5.027213, 12.392999], [1.061375, 8.050186, 11.342282], [8.986214, 6.026836, 10.351605], [7.405261, 4.03588, 9.380445], [1.069152, 7.021128, 8.366731], [8.991983, 5.033644, 7.346328], [9.062727, 8.035535, 6.430777], [0.790607, 5.994562, 5.203731]]}, "relaxed_by_dft_angstrom": {"symbols": ["W", "W", "W", "W", "W", "W", "W", "W", "W", "W", "W", "W", "W", "W", "W", "W", "W", "W", "W", "W", "W", "W", "W", "W", "W", "W", "W", "W", "W", "W", "W", "W", "W", "W", "W", "W", "W", "W", "W", "W", "W", "W", "W", "W", "W", "W", "W", "W", "W", "W", "W", "W", "W", "W", "W", "W", "W", "W", "W", "W", "W", "W", "W", "W", "W", "W", "W", "W", "W", "W", "W", "W", "W", "W", "W", "W", "W", "W", "W", "W", "W", "W", "W", "W", "W", "W", "W", "W", "W", "W", "W", "Te", "W", "W", "W", "W", "W", "W", "W", "W", "W", "W", "W", "W", "W", "W", "W", "W"], "cell": [[9.5064, 0.0, 0.0], [0.0, 10.020625, 0.0], [0.0, 0.0, 18.675206]], "positions": [[2.381078, 3.99961, 14.544633], [3.613192, 1.984133, 15.77273], [3.72642, 4.952219, 16.729453], [2.088934, 2.995393, 17.716974], [0.507909, 0.990796, 0.044728], [3.674432, 3.999328, 1.03927], [2.085727, 1.988204, 2.033915], [2.08361, 5.020536, 3.046805], [3.594422, 3.012973, 3.971379], [1.141883, 2.026574, 13.299711], [2.652274, 0.026641, 12.367627], [2.659038, 3.046082, 11.359544], [1.075889, 1.01735, 10.350016], [8.996934, 9.045396, 9.368375], [2.66284, 2.012512, 8.36957], [1.076443, 0.024734, 7.344834], [1.146882, 3.026983, 6.435918], [2.370897, 0.985084, 5.204106], [4.031536, 9.139454, 14.471656], [5.245929, 7.016237, 15.800483], [5.270459, -0.007185, 16.701137], [3.692412, 8.027484, 17.753947], [2.092203, 5.99207, 0.058694], [5.260476, 9.020649, 1.038783], [3.671287, 6.997365, 2.047592], [3.668045, 0.008512, 3.060949], [5.182338, 8.02495, 3.968287], [2.675508, 7.032183, 13.235812], [4.224527, 5.035786, 12.403949], [4.237619, 8.049194, 11.355681], [2.657997, 6.027706, 10.350342], [1.075741, 4.033492, 9.377579], [4.247166, 7.023058, 8.369833], [2.659605, 5.033872, 7.346751], [2.735127, 8.03613, 6.431809], [3.953806, 5.99484, 5.19973], [5.549848, 4.038263, 14.533709], [6.776872, 1.993371, 15.77329], [6.848574, 4.991157, 16.6951], [5.262448, 3.007421, 17.719239], [3.673871, 0.989821, 0.049643], [6.842219, 4.00519, 1.027912], [5.256299, 1.988698, 2.034049], [5.254426, 5.015081, 3.066587], [6.770137, 3.015702, 3.967634], [4.305632, 2.018719, 13.298798], [5.825007, 0.020541, 12.387037], [5.8268, 3.040311, 11.36523], [4.243895, 1.018563, 10.353113], [2.659307, 9.044145, 9.371247], [5.830491, 2.013493, 8.369186], [4.24685, 0.025615, 7.344627], [4.314738, 3.029289, 6.434008], [5.53826, 0.99293, 5.204279], [7.134259, 9.071245, 14.5218], [8.306388, 7.00688, 15.751692], [8.430713, -0.011795, 16.684255], [6.846395, 8.020002, 17.720674], [5.265945, 5.997448, 0.065204], [8.423678, 9.022616, 1.028196], [6.841057, 6.999198, 2.033892], [6.839701, 0.007748, 3.071414], [8.358213, 8.021118, 3.962949], [5.882933, 7.037515, 13.300419], [7.397548, 5.025519, 12.393356], [7.40357, 8.050521, 11.353266], [5.825168, 6.025376, 10.356417], [4.244089, 4.036142, 9.381121], [7.414832, 7.022922, 8.365328], [5.827661, 5.034619, 7.346526], [5.903532, 8.035634, 6.429909], [7.125783, 5.994152, 5.204805], [8.730383, 4.058536, 14.536425], [0.436254, 1.995531, 15.771593], [0.496532, 4.963822, 16.72392], [8.423065, 3.00514, 17.719399], [6.84608, 0.981249, 0.05156], [0.499238, 3.997982, 1.038289], [8.425436, 1.987756, 2.034274], [8.421927, 5.015194, 3.060762], [0.433518, 3.013309, 3.972319], [7.484776, 2.024685, 13.299522], [8.991745, 0.020761, 12.377623], [8.995521, 3.038971, 11.359304], [7.410964, 1.01911, 10.346266], [5.83084, 9.046736, 9.372086], [8.999467, 2.013637, 8.368453], [7.41546, 0.023892, 7.343991], [7.481611, 3.023511, 6.43449], [8.709582, 0.987362, 5.200062], [0.781846, 9.11874, 14.469774], [2.07586, 6.990504, 15.761847], [2.101294, -0.009571, 16.686152], [0.487241, 8.019017, 17.730586], [8.426246, 5.998769, 0.05005], [2.083205, 9.01967, 1.031256], [0.498922, 6.999186, 2.04169], [0.500443, 0.008149, 3.058497], [2.017264, 8.023598, 3.970827], [9.002876, 7.046607, 13.265594], [1.046746, 5.022825, 12.389086], [1.072417, 8.048985, 11.34526], [8.992514, 6.025326, 10.347331], [7.41179, 4.035969, 9.378262], [1.07713, 7.019174, 8.365377], [8.996195, 5.033356, 7.341926], [9.074568, 8.037664, 6.426425], [0.787213, 5.991797, 5.199231]]}}, {"cell": "clean Σ5(210) tilt boundary", "k_mesh": [4, 5, 2], "energy_eV": -873348.3189772194, "stress_GPa": [[3.3706, -0.0, -0.0], [-0.0, 5.5311, -0.2072], [-0.0, -0.2072, -0.4242]], "total_site_moment_bohr_magnetons": 0.0, "start_made_by": "relaxation in the learned potential PET-OMat", "start_angstrom": {"symbols": ["W", "W", "W", "W", "W", "W", "W", "W", "W", "W", "W", "W", "W", "W", "W", "W", "W", "W", "W", "W", "W", "W", "W", "W", "W", "W", "W", "W", "W", "W", "W", "W", "W", "W", "W", "W", "W", "W", "W", "W", "W", "W", "W", "W", "W", "W", "W", "W", "W", "W", "W", "W", "W", "W", "W", "W", "W", "W", "W", "W", "W", "W", "W", "W", "W", "W", "W", "W", "W", "W", "W", "W", "W", "W", "W", "W", "W", "W", "W", "W", "W", "W", "W", "W"], "cell": [[9.5064, 0.0, 0.0], [0.0, 7.085652, -0.0], [0.0, 3.306638, 20.520443]], "positions": [[3.970209, 3.600212, 15.519647], [0.779628, 8.123897, 16.835357], [2.358479, 5.814654, 17.08991], [0.761426, 3.705088, 18.057112], [2.355851, 8.637612, 18.879548], [0.770476, 6.485884, 19.421484], [2.352271, 4.395196, 20.117152], [0.767871, 5.997324, 0.43363], [2.354876, 3.906635, 1.129298], [0.771451, 1.754907, 1.671234], [2.345826, 6.687431, 2.49367], [0.774079, 4.577866, 3.460872], [2.364028, 2.268622, 3.715425], [8.723409, 6.792307, 5.031135], [2.373225, 8.440734, 14.781387], [0.788469, 6.260238, 14.281491], [2.377151, 4.167662, 13.43645], [0.790632, 9.103131, 12.713477], [2.374877, 6.957608, 12.073892], [0.790309, 4.85036, 11.343354], [2.374733, 2.725587, 10.60598], [0.790333, 7.666932, 9.944802], [2.374709, 5.542159, 9.207428], [0.790477, 3.434911, 8.47689], [2.375032, 1.289388, 7.837305], [0.792751, 6.224857, 7.114332], [2.372869, 4.132281, 6.269291], [0.788825, 1.951785, 5.769395], [7.139009, 3.600212, 15.519647], [3.948428, 8.123897, 16.835357], [5.527279, 5.814654, 17.08991], [3.930226, 3.705088, 18.057112], [5.524651, 8.637612, 18.879548], [3.939276, 6.485884, 19.421484], [5.521071, 4.395196, 20.117152], [3.936671, 5.997324, 0.43363], [5.523676, 3.906635, 1.129298], [3.940251, 1.754907, 1.671234], [5.514626, 6.687431, 2.49367], [3.942879, 4.577866, 3.460872], [5.532828, 2.268622, 3.715425], [2.385809, 6.792307, 5.031135], [5.542025, 8.440734, 14.781387], [3.957269, 6.260238, 14.281491], [5.545951, 4.167662, 13.43645], [3.959432, 9.103131, 12.713477], [5.543677, 6.957608, 12.073892], [3.959109, 4.85036, 11.343354], [5.543533, 2.725587, 10.60598], [3.959133, 7.666932, 9.944802], [5.543509, 5.542159, 9.207428], [3.959277, 3.434911, 8.47689], [5.543832, 1.289388, 7.837305], [3.961551, 6.224857, 7.114332], [5.541669, 4.132281, 6.269291], [3.957625, 1.951785, 5.769395], [0.801409, 3.600212, 15.519647], [7.117228, 8.123897, 16.835357], [8.696079, 5.814654, 17.08991], [7.099026, 3.705088, 18.057112], [8.693451, 8.637612, 18.879548], [7.108076, 6.485884, 19.421484], [8.689871, 4.395196, 20.117152], [7.105471, 5.997324, 0.43363], [8.692476, 3.906635, 1.129298], [7.109051, 1.754907, 1.671234], [8.683426, 6.687431, 2.49367], [7.111679, 4.577866, 3.460872], [8.701628, 2.268622, 3.715425], [5.554609, 6.792307, 5.031135], [8.710825, 8.440734, 14.781387], [7.126069, 6.260238, 14.281491], [8.714751, 4.167662, 13.43645], [7.128232, 9.103131, 12.713477], [8.712477, 6.957608, 12.073892], [7.127909, 4.85036, 11.343354], [8.712333, 2.725587, 10.60598], [7.127933, 7.666932, 9.944802], [8.712309, 5.542159, 9.207428], [7.128077, 3.434911, 8.47689], [8.712632, 1.289388, 7.837305], [7.130351, 6.224857, 7.114332], [8.710469, 4.132281, 6.269291], [7.126425, 1.951785, 5.769395]]}, "relaxed_by_dft_angstrom": {"symbols": ["W", "W", "W", "W", "W", "W", "W", "W", "W", "W", "W", "W", "W", "W", "W", "W", "W", "W", "W", "W", "W", "W", "W", "W", "W", "W", "W", "W", "W", "W", "W", "W", "W", "W", "W", "W", "W", "W", "W", "W", "W", "W", "W", "W", "W", "W", "W", "W", "W", "W", "W", "W", "W", "W", "W", "W", "W", "W", "W", "W", "W", "W", "W", "W", "W", "W", "W", "W", "W", "W", "W", "W", "W", "W", "W", "W", "W", "W", "W", "W", "W", "W", "W", "W"], "cell": [[9.5064, 0.0, 0.0], [0.0, 7.085652, 0.0], [0.0, 3.306638, 20.520443]], "positions": [[3.996915, 3.588903, 15.539296], [0.775267, 8.171619, 16.817255], [2.34788, 5.810677, 17.122332], [0.736823, 3.701571, 18.064305], [2.341086, 8.6205, 18.886133], [0.757346, 6.487982, 19.422564], [2.335511, 4.38627, 20.125752], [0.751111, 6.006249, 0.42503], [2.341746, 3.904537, 1.128218], [0.756686, 1.772019, 1.664649], [2.321223, 6.690948, 2.486477], [0.76348, 4.581842, 3.42845], [2.359667, 2.2209, 3.733527], [8.750115, 6.803617, 5.011486], [2.380183, 8.383916, 14.762069], [0.794782, 6.221426, 14.262288], [2.389247, 4.145923, 13.441897], [0.799712, 9.100869, 12.711982], [2.382005, 6.95183, 12.055969], [0.797826, 4.84338, 11.342468], [2.383155, 2.723658, 10.603787], [0.798755, 7.668861, 9.946995], [2.382226, 5.549139, 9.208314], [0.797605, 3.440689, 8.494813], [2.384112, 1.29165, 7.8388], [0.804847, 6.246596, 7.108885], [2.379182, 4.171093, 6.288494], [0.795783, 2.008603, 5.788713], [7.165715, 3.588903, 15.539296], [3.944067, 8.171619, 16.817255], [5.51668, 5.810677, 17.122332], [3.905623, 3.701571, 18.064305], [5.509886, 8.6205, 18.886133], [3.926146, 6.487982, 19.422564], [5.504311, 4.38627, 20.125752], [3.919911, 6.006249, 0.42503], [5.510546, 3.904537, 1.128218], [3.925486, 1.772019, 1.664649], [5.490023, 6.690948, 2.486477], [3.93228, 4.581842, 3.42845], [5.528467, 2.2209, 3.733527], [2.412515, 6.803617, 5.011486], [5.548983, 8.383916, 14.762069], [3.963582, 6.221426, 14.262288], [5.558047, 4.145923, 13.441897], [3.968512, 9.100869, 12.711982], [5.550805, 6.95183, 12.055969], [3.966626, 4.84338, 11.342468], [5.551955, 2.723658, 10.603787], [3.967555, 7.668861, 9.946995], [5.551026, 5.549139, 9.208314], [3.966405, 3.440689, 8.494813], [5.552912, 1.29165, 7.8388], [3.973647, 6.246596, 7.108885], [5.547982, 4.171093, 6.288494], [3.964583, 2.008603, 5.788713], [0.828115, 3.588903, 15.539296], [7.112867, 8.171619, 16.817255], [8.68548, 5.810677, 17.122332], [7.074423, 3.701571, 18.064305], [8.678686, 8.6205, 18.886133], [7.094946, 6.487982, 19.422564], [8.673111, 4.38627, 20.125752], [7.088711, 6.006249, 0.42503], [8.679346, 3.904537, 1.128218], [7.094286, 1.772019, 1.664649], [8.658823, 6.690948, 2.486477], [7.10108, 4.581842, 3.42845], [8.697267, 2.2209, 3.733527], [5.581315, 6.803617, 5.011486], [8.717783, 8.383916, 14.762069], [7.132382, 6.221426, 14.262288], [8.726847, 4.145923, 13.441897], [7.137312, 9.100869, 12.711982], [8.719605, 6.95183, 12.055969], [7.135426, 4.84338, 11.342468], [8.720755, 2.723658, 10.603787], [7.136355, 7.668861, 9.946995], [8.719826, 5.549139, 9.208314], [7.135205, 3.440689, 8.494813], [8.721712, 1.29165, 7.8388], [7.142447, 6.246596, 7.108885], [8.716782, 4.171093, 6.288494], [7.133383, 2.008603, 5.788713]]}}, {"cell": "Σ5(210) tilt boundary with one Te", "site": "in place of one W, 0.1 Å from site 1, 12 neighbours at 2.64–3.42 Å and the next at 4.00", "energy_from_the_grain_eV": -2.796, "k_mesh": [4, 5, 2], "energy_eV": -869945.5619750933, "stress_GPa": [[2.3533, 0.0184, -0.141], [0.0184, 4.4009, -0.7888], [-0.141, -0.7888, -2.0369]], "total_site_moment_bohr_magnetons": 0.0, "start_made_by": "relaxation in the learned potential PET-OMat", "start_angstrom": {"symbols": ["W", "W", "W", "W", "W", "W", "W", "W", "W", "W", "W", "W", "W", "W", "W", "W", "W", "W", "W", "W", "W", "W", "W", "W", "W", "W", "W", "W", "Te", "W", "W", "W", "W", "W", "W", "W", "W", "W", "W", "W", "W", "W", "W", "W", "W", "W", "W", "W", "W", "W", "W", "W", "W", "W", "W", "W", "W", "W", "W", "W", "W", "W", "W", "W", "W", "W", "W", "W", "W", "W", "W", "W", "W", "W", "W", "W", "W", "W", "W", "W", "W", "W", "W", "W"], "cell": [[9.5064, 0.0, 0.0], [0.0, 7.085652, 0.0], [0.0, 3.306638, 20.520443]], "positions": [[3.783643, 3.591773, 15.538058], [0.769567, 8.212133, 16.8205], [2.358792, 5.840594, 17.142475], [0.742258, 3.750655, 18.080864], [2.354617, 8.675368, 18.888704], [0.77244, 6.543224, 19.44038], [2.352606, 4.438648, 20.137022], [0.76962, 6.054887, 0.434074], [2.35625, 3.954793, 1.145761], [0.776941, 1.821689, 1.685759], [2.344732, 6.738612, 2.489212], [0.7757, 4.631461, 3.453707], [2.365046, 2.263155, 3.745422], [8.72806, 6.81625, 5.01661], [2.376403, 8.307693, 14.744566], [0.776551, 6.174278, 14.274299], [2.381547, 4.094332, 13.369387], [0.795172, 9.054536, 12.696661], [2.376568, 6.90148, 12.045908], [0.790774, 4.80355, 11.325815], [2.377864, 2.676978, 10.586826], [0.79459, 7.626459, 9.933133], [2.376955, 5.513345, 9.191333], [0.792356, 3.407321, 8.490352], [2.378525, 1.25817, 7.832297], [0.796585, 6.213292, 7.0922], [2.37575, 4.150557, 6.293955], [0.791894, 1.988658, 5.79027], [7.149384, 3.584433, 15.606151], [3.960526, 8.212133, 16.8205], [5.500144, 5.899024, 17.21151], [3.947207, 3.750655, 18.080864], [5.522908, 8.671022, 18.898195], [3.940061, 6.543224, 19.44038], [5.521317, 4.435192, 20.163218], [3.935593, 6.054887, 0.434074], [5.521912, 3.953797, 1.153039], [3.932293, 1.821689, 1.685759], [5.507274, 6.739093, 2.493922], [3.941884, 4.631461, 3.453707], [5.529394, 2.26309, 3.748574], [2.396184, 6.817892, 5.012274], [5.53307, 8.3348, 14.731917], [3.974949, 6.174278, 14.274299], [5.538623, 4.087243, 13.43782], [3.961879, 9.054536, 12.696661], [5.542935, 6.899734, 12.03691], [3.963137, 4.80355, 11.325815], [5.543277, 2.682114, 10.591201], [3.961139, 7.626459, 9.933133], [5.547804, 5.512124, 9.200242], [3.960781, 3.407321, 8.490352], [5.547494, 1.258921, 7.834101], [3.966509, 6.213292, 7.0922], [5.544988, 4.151178, 6.296115], [3.960913, 1.988658, 5.79027], [1.008726, 3.591773, 15.538058], [7.118246, 8.109724, 16.819924], [8.723841, 5.899024, 17.21151], [7.097932, 3.73795, 18.203648], [8.692726, 8.671022, 18.898195], [7.10945, 6.550629, 19.477342], [8.690296, 4.435192, 20.163218], [7.105806, 6.053023, 0.455417], [8.696988, 3.953797, 1.153039], [7.107817, 1.819056, 1.698381], [8.688591, 6.739093, 2.493922], [7.111992, 4.625527, 3.463972], [8.707098, 2.26309, 3.748574], [5.570709, 6.81625, 5.01661], [8.726137, 8.3348, 14.731917], [7.12895, 6.213619, 14.195355], [8.730872, 4.087243, 13.43782], [7.131725, 9.042247, 12.678692], [8.716602, 6.899734, 12.03691], [7.130155, 4.788894, 11.330643], [8.718852, 2.682114, 10.591201], [7.131064, 7.629776, 9.942344], [8.712507, 5.512124, 9.200242], [7.129768, 3.404763, 8.491372], [8.715956, 1.258921, 7.834101], [7.134747, 6.214575, 7.09899], [8.712913, 4.151178, 6.296115], [7.129603, 1.990654, 5.788464]]}, "relaxed_by_dft_angstrom": {"symbols": ["W", "W", "W", "W", "W", "W", "W", "W", "W", "W", "W", "W", "W", "W", "W", "W", "W", "W", "W", "W", "W", "W", "W", "W", "W", "W", "W", "W", "Te", "W", "W", "W", "W", "W", "W", "W", "W", "W", "W", "W", "W", "W", "W", "W", "W", "W", "W", "W", "W", "W", "W", "W", "W", "W", "W", "W", "W", "W", "W", "W", "W", "W", "W", "W", "W", "W", "W", "W", "W", "W", "W", "W", "W", "W", "W", "W", "W", "W", "W", "W", "W", "W", "W", "W"], "cell": [[9.5064, 0.0, 0.0], [0.0, 7.085652, 0.0], [0.0, 3.306638, 20.520443]], "positions": [[3.78263, 3.589378, 15.516113], [0.765612, 8.183329, 16.82743], [2.353394, 5.824564, 17.163388], [0.742618, 3.735435, 18.099579], [2.345477, 8.669256, 18.898314], [0.76023, 6.534382, 19.446246], [2.340281, 4.432673, 20.15015], [0.75574, 6.044422, 0.442768], [2.344484, 3.949428, 1.150343], [0.764442, 1.810704, 1.687556], [2.319103, 6.724212, 2.504219], [0.767376, 4.612358, 3.452], [2.362801, 2.255879, 3.74239], [8.765201, 6.816996, 5.016513], [2.379093, 8.328034, 14.740683], [0.783454, 6.181713, 14.274262], [2.383718, 4.106234, 13.347728], [0.806267, 9.062929, 12.694652], [2.382178, 6.915209, 12.037933], [0.797353, 4.815288, 11.322325], [2.384158, 2.685939, 10.578305], [0.802462, 7.637664, 9.930204], [2.38374, 5.523819, 9.191286], [0.798924, 3.421014, 8.48673], [2.387283, 1.266716, 7.834211], [0.81022, 6.224249, 7.096501], [2.38306, 4.152685, 6.29485], [0.799961, 1.995281, 5.794184], [7.140925, 3.521616, 15.585479], [3.95597, 8.19566, 16.825217], [5.482342, 5.892869, 17.205313], [3.925096, 3.734635, 18.079452], [5.51856, 8.685305, 18.891496], [3.93014, 6.534444, 19.440082], [5.508766, 4.436678, 20.15718], [3.920417, 6.046595, 0.439012], [5.510075, 3.948122, 1.148904], [3.921623, 1.811548, 1.685115], [5.48512, 6.726143, 2.500827], [3.934628, 4.612855, 3.449625], [5.527361, 2.250905, 3.748502], [2.419496, 6.818199, 5.021423], [5.522989, 8.35327, 14.735551], [3.972121, 6.185998, 14.269167], [5.544986, 4.098502, 13.422111], [3.95869, 9.061975, 12.689656], [5.551694, 6.904993, 12.042378], [3.969538, 4.815171, 11.320754], [5.551249, 2.689804, 10.58928], [3.967592, 7.636945, 9.928125], [5.557415, 5.52482, 9.19747], [3.970282, 3.421062, 8.486069], [5.556873, 1.271648, 7.83474], [3.978074, 6.22353, 7.095227], [5.554434, 4.15907, 6.288647], [3.968722, 1.99418, 5.794081], [1.051904, 3.590162, 15.547642], [7.112812, 8.043483, 16.829654], [8.720232, 5.891856, 17.208104], [7.096616, 3.731435, 18.2119], [8.68188, 8.681465, 18.891495], [7.098137, 6.543426, 19.475017], [8.678118, 4.43581, 20.159653], [7.091018, 6.050789, 0.460231], [8.683903, 3.946946, 1.149543], [7.095651, 1.811636, 1.698548], [8.656976, 6.724752, 2.501956], [7.104063, 4.609563, 3.466236], [8.704156, 2.250751, 3.749065], [5.585256, 6.818121, 5.016356], [8.736113, 8.360014, 14.739948], [7.134739, 6.222273, 14.197777], [8.735459, 4.097171, 13.438119], [7.135464, 9.051223, 12.682098], [8.720603, 6.904208, 12.045969], [7.138085, 4.803384, 11.325718], [8.724894, 2.69033, 10.592334], [7.138484, 7.639622, 9.939271], [8.717938, 5.525073, 9.198741], [7.138065, 3.416871, 8.485711], [8.724859, 1.272374, 7.835104], [7.147257, 6.227654, 7.098331], [8.718623, 4.160069, 6.287628], [7.137707, 1.994689, 5.790836]]}}, {"cell": "Σ5(210) tilt boundary with one Te", "site": "in place of one W, 0.1 Å from site 4, 12 neighbours at 2.62–3.35 Å and the next at 3.98", "energy_from_the_grain_eV": -2.681, "k_mesh": [4, 5, 2], "energy_eV": -869945.4278519837, "stress_GPa": [[2.618, -0.0522, -0.5303], [-0.0522, 3.721, 1.3698], [-0.5303, 1.3698, -2.5034]], "total_site_moment_bohr_magnetons": 0.0, "start_made_by": "relaxation in the learned potential PET-OMat", "start_angstrom": {"symbols": ["W", "W", "W", "Te", "W", "W", "W", "W", "W", "W", "W", "W", "W", "W", "W", "W", "W", "W", "W", "W", "W", "W", "W", "W", "W", "W", "W", "W", "W", "W", "W", "W", "W", "W", "W", "W", "W", "W", "W", "W", "W", "W", "W", "W", "W", "W", "W", "W", "W", "W", "W", "W", "W", "W", "W", "W", "W", "W", "W", "W", "W", "W", "W", "W", "W", "W", "W", "W", "W", "W", "W", "W", "W", "W", "W", "W", "W", "W", "W", "W", "W", "W", "W", "W"], "cell": [[9.5064, 0.0, 0.0], [0.0, 7.085652, 0.0], [0.0, 3.306638, 20.520443]], "positions": [[3.983414, 3.618469, 15.574461], [0.780647, 7.999222, 16.838828], [2.419743, 5.76448, 16.479765], [0.760333, 3.637442, 18.045168], [2.370951, 8.483735, 18.942491], [0.771851, 6.405641, 19.502958], [2.355498, 4.264359, 20.179242], [0.768207, 5.876203, 0.493525], [2.358596, 3.797647, 1.169449], [0.770218, 1.663496, 1.711986], [2.355276, 6.607119, 2.524853], [0.774393, 4.523531, 3.454612], [2.363184, 2.166026, 3.762792], [8.737769, 6.798509, 5.036387], [2.37739, 8.490826, 14.780153], [0.791351, 6.348885, 14.19459], [2.385601, 4.254521, 13.466395], [0.794126, 9.200329, 12.71319], [2.380078, 7.056497, 12.047767], [0.792556, 4.93413, 11.35032], [2.378643, 2.814486, 10.617187], [0.793465, 7.753852, 9.949241], [2.377537, 5.621172, 9.223013], [0.792169, 3.509996, 8.504444], [2.378624, 1.352785, 7.859039], [0.797148, 6.300317, 7.13387], [2.376701, 4.210026, 6.293119], [0.792004, 2.042067, 5.820225], [7.146557, 3.618469, 15.574461], [3.942507, 8.114605, 16.830069], [5.527593, 5.716778, 17.221922], [4.00338, 3.595573, 18.137101], [5.523418, 8.503458, 18.914752], [3.925447, 6.371266, 19.428882], [5.521407, 4.278627, 20.187013], [3.940046, 5.894731, 0.463041], [5.525051, 3.804235, 1.147463], [3.940777, 1.681984, 1.698967], [5.513533, 6.608368, 2.511805], [3.944239, 4.515162, 3.465082], [5.533847, 2.170184, 3.766284], [2.392202, 6.798509, 5.036387], [5.545204, 8.482553, 14.78247], [3.964779, 6.332494, 14.23476], [5.550348, 4.252479, 13.469041], [3.962791, 9.201584, 12.72215], [5.545369, 7.055623, 12.04774], [3.965092, 4.933939, 11.348477], [5.546665, 2.814324, 10.616972], [3.963847, 7.754488, 9.95442], [5.545756, 5.619502, 9.223901], [3.961053, 3.508936, 8.50292], [5.547326, 1.352387, 7.858267], [3.966229, 6.302316, 7.132493], [5.544551, 4.211339, 6.292125], [3.961431, 2.040375, 5.817219], [0.811785, 3.591996, 15.449279], [7.125187, 8.114605, 16.830069], [8.635444, 5.76448, 16.479765], [7.023687, 3.595573, 18.137101], [8.675885, 8.483735, 18.942491], [7.124656, 6.371266, 19.428882], [8.687316, 4.264359, 20.179242], [7.102769, 5.894731, 0.463041], [8.691506, 3.797647, 1.169449], [7.10606, 1.681984, 1.698967], [8.671791, 6.607119, 2.524853], [7.110948, 4.515162, 3.465082], [8.704511, 2.166026, 3.762792], [5.564985, 6.798371, 5.029361], [8.713018, 8.490826, 14.780153], [7.124324, 6.332494, 14.23476], [8.715096, 4.254521, 13.466395], [7.131862, 9.201584, 12.72215], [8.710661, 7.056497, 12.047767], [7.126421, 4.933939, 11.348477], [8.714687, 2.814486, 10.617187], [7.129484, 7.754488, 9.95442], [8.713976, 5.621172, 9.223013], [7.129686, 3.508936, 8.50292], [8.716029, 1.352785, 7.859039], [7.134468, 6.302316, 7.132493], [8.712402, 4.210026, 6.293119], [7.128977, 2.040375, 5.817219]]}, "relaxed_by_dft_angstrom": {"symbols": ["W", "W", "W", "Te", "W", "W", "W", "W", "W", "W", "W", "W", "W", "W", "W", "W", "W", "W", "W", "W", "W", "W", "W", "W", "W", "W", "W", "W", "W", "W", "W", "W", "W", "W", "W", "W", "W", "W", "W", "W", "W", "W", "W", "W", "W", "W", "W", "W", "W", "W", "W", "W", "W", "W", "W", "W", "W", "W", "W", "W", "W", "W", "W", "W", "W", "W", "W", "W", "W", "W", "W", "W", "W", "W", "W", "W", "W", "W", "W", "W", "W", "W", "W", "W"], "cell": [[9.5064, 0.0, 0.0], [0.0, 7.085652, 0.0], [0.0, 3.306638, 20.520443]], "positions": [[4.043783, 3.61757, 15.564733], [0.772691, 7.923541, 16.855319], [2.457512, 5.727722, 16.380639], [0.733359, 3.594129, 18.038098], [2.330936, 8.452241, 18.957324], [0.718185, 6.383427, 19.547971], [2.298161, 4.250328, 20.20105], [0.705039, 5.864837, 0.503275], [2.301504, 3.769685, 1.185704], [0.709005, 1.632154, 1.735832], [2.248312, 6.584277, 2.532234], [0.73826, 4.490952, 3.457011], [2.343386, 2.160476, 3.774069], [8.858134, 6.808647, 5.016389], [2.385325, 8.549388, 14.787784], [0.808325, 6.385898, 14.196459], [2.404058, 4.273197, 13.450363], [0.817877, 9.212947, 12.704111], [2.404047, 7.073184, 12.052497], [0.823677, 4.953824, 11.34243], [2.409153, 2.828682, 10.612943], [0.827178, 7.769648, 9.943634], [2.410348, 5.637151, 9.21625], [0.82587, 3.526084, 8.500573], [2.418059, 1.367074, 7.858876], [0.856977, 6.315476, 7.130763], [2.403436, 4.223228, 6.289775], [0.821229, 2.057673, 5.822952], [7.149424, 3.623931, 15.528552], [3.923716, 8.110089, 16.851287], [5.493185, 5.693793, 17.246968], [3.920576, 3.571482, 18.16074], [5.473878, 8.490686, 18.931371], [3.881315, 6.359591, 19.456681], [5.459952, 4.260274, 20.19199], [3.879294, 5.876725, 0.48857], [5.471958, 3.787146, 1.162803], [3.885807, 1.658938, 1.720179], [5.41345, 6.591578, 2.529391], [3.91125, 4.484767, 3.484077], [5.515169, 2.172455, 3.773741], [2.519478, 6.802717, 5.027137], [5.559162, 8.518692, 14.794646], [3.974833, 6.370794, 14.242465], [5.571766, 4.274207, 13.446082], [3.986987, 9.212492, 12.720247], [5.572208, 7.071908, 12.049046], [3.994768, 4.953633, 11.345203], [5.577718, 2.828783, 10.613147], [3.997871, 7.768687, 9.951748], [5.578776, 5.633268, 9.214967], [3.994777, 3.524288, 8.497907], [5.588239, 1.365183, 7.859264], [4.025638, 6.315997, 7.135081], [5.570457, 4.221951, 6.286304], [3.993454, 2.049952, 5.819426], [0.816806, 3.583261, 15.421102], [7.118694, 8.084805, 16.850683], [8.620007, 5.742164, 16.405759], [6.939015, 3.559222, 18.109533], [8.636356, 8.457719, 18.943602], [7.074123, 6.345611, 19.43944], [8.62399, 4.244878, 20.163254], [7.036592, 5.877295, 0.470103], [8.636588, 3.770192, 1.173246], [7.049504, 1.654468, 1.708327], [8.567838, 6.588568, 2.517876], [7.073991, 4.488985, 3.468077], [8.677541, 2.168849, 3.770032], [5.689226, 6.800288, 5.025525], [8.731461, 8.545463, 14.791616], [7.148635, 6.37058, 14.23583], [8.741512, 4.275748, 13.445684], [7.154401, 9.211119, 12.715421], [8.74273, 7.074056, 12.050852], [7.155906, 4.954222, 11.343174], [8.747383, 2.829716, 10.61239], [7.162854, 7.767804, 9.950231], [8.746922, 5.638198, 9.214904], [7.16308, 3.525112, 8.49719], [8.756848, 1.368044, 7.859171], [7.196402, 6.317382, 7.134062], [8.737983, 4.228154, 6.290785], [7.160214, 2.052204, 5.818797]]}}], "run_times": ["r²SCAN equation of state in the DFT code (1 atoms): 12 s on 16 vCPUs (Intel Xeon).", "vibrations with the learned potential PET-OMat (128 atoms): 84 s on 16 vCPUs (AMD EPYC).", "search for sites, and vibrations, with the learned potential PET-OMat, 4 runs (84 to 128 atoms): 119 to 146 s each on 16 vCPUs (AMD EPYC, Intel Xeon).", "r²SCAN relaxation, 8 runs (84 to 128 atoms): 60 to 972 s each on 16 vCPUs (AMD EPYC, Intel Xeon).", "search for the boundary's structure with the learned potential PET-OMat, 3 runs (84 to 108 atoms): 39 to 58 s each on 16 vCPUs (AMD EPYC, Intel Xeon).", "r²SCAN relaxation, 4 runs (96 atoms): 114 to 559 s each on 60 vCPUs (AMD EPYC)."]}